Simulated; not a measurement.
{"material": "Al in Ti at 800 K", "family": "solutes at the grain boundaries of liners, plugs and other chip metals", "design": {"metal": "Ti", "solute": "Al", "kelvin": 800}, "subject": "A solute's segregation to high-angle grain boundaries of a metal", "method": "The DFT code: r²SCAN with PAW at 420 eV and Gaussian smearing of 0.2 eV, extrapolated to none, with spin where the host is Co, and a starting spin on solutes that may keep one. One solute lies in a crystal of 96 to 128 atoms, or at one of three high-angle boundaries in a periodic bicrystal of 80 to 112. The learned potential PET-OMat (or PET-MAD, for Ti, and for O and F in Co, Mo and W) picks up to four sites at each, and DFT relaxes them. The boundaries' widths, the harmonic vibrations and the thermal expansion come from such a potential. White and Coghlan's isotherm combines the sites. Each energy is corrected, from DFT's stress, for the strain that the cell would release if the grain could swell or the boundary widen. The boundary's stiffness is the potential's.", "check_against_measurements": {"summary": "No usable free energy of one solute was found measured in any of these metals, so the checks are on others. On fourteen pairs in Cu, Ni, Al, Pt and Nb, the change between two solutes was 0.28 eV off, against 0.46 for predicting no change, and on ten in Fe it was 0.55 against 0.35, mostly since P and S were 1.1 and 0.7 eV too strong, with nearly every large change in the right direction. The measured values were about 0.6 of ours, so the error grows with the strength. Four pairs in hcp metals were checked, which is too few for a verdict. Ca and Y in Mg (−0.37 and −0.25 eV) were near the −0.32 and −0.27 that we derived from single boundaries' profiles (Mouhib 2024, whose own value from the peak is about −0.16, and Robson 2016). Co and Cr in Zr were too strong by 1.2 and 0.5 eV, against tracer diffusion's −0.07 and 0 (Corvalán Moya 2007), and the cause is unchecked. In an as-grown Ru film, which needn't be at equilibrium, one impurity that segregates in our calculation wasn't enriched at the boundaries (Wang and co-workers). Nothing checks the deepest site or the added volume, and the clean boundaries' energies, which the reports print, failed a check against hot metals, by threefold in W and Mo.", "properties": {"free energy of segregation to the boundaries": {"bar": "unchecked", "least_change_taken_as_resolved": "0.7 eV"}}, "failed": {"a clean boundary's energy": "an error in a change of 0.60 in the logarithm, against a bar of 0.30 and 0.50 for predicting no change"}}, "limits": "Three ordered boundaries stand for a polycrystal's. The sites fill independently, so solutes neither attract nor repel one another, beyond their own images 5 to 10 Å away. Whether the solute would dissolve or precipitate isn't tested. A site is set aside if the boundary rebuilds around it and stays so without the solute. In the small cell one grain can slide about 1 Å towards a solute. Such sites are kept, and their number is rough. A solute with no preference comes out near −0.05 eV, since the sites that are counted can make several monolayers. The boundaries in Ti, hcp Co and Au include twins or other boundaries of low energy, since some that are more general rebuild in the potential. r²SCAN in the DFT code gives hcp Co a fault of −75 mJ/m², against a measured 27 (Korner 1983), and magnetises Pd, which is held nonmagnetic here. The causes are unchecked. A solute with spin starts from one state in each cell, and no lower one is sought. In test cells of non-magnetic metals, of which only Cu's had a grain boundary, other starts lowered none by more than 0.13 eV, except Co in Au (0.7 eV). At the twist boundaries of Ti and hcp Co, the k-mesh lacks some of the cell's symmetry along its long axis, which the DFT code may warn of. The effect wasn't measured.", "values": [{"property": "volume that one dissolved atom adds", "value": -2.361, "unit": "Å³"}, {"property": "free energy of segregation to the boundaries", "value": -0.152, "unit": "eV"}, {"property": "segregation energy at the deepest site that was calculated", "value": -0.074, "unit": "eV"}], "free_energy_of_segregation_eV_by_kelvin": {"400": -0.089, "500": -0.104, "600": -0.12, "700": -0.136, "800": -0.152, "900": -0.169}, "report": "Ti is hcp here, with a = 2.935 Å, c = 4.637 Å and a bulk modulus of 118 GPa.\nIn the grain, Al (in place of one Ti, 12 neighbours at 2.85–2.91 Å and the next at 4.15) changes the volume by -2.36 Å³, or -14% of one Ti atom's. The learned potential PET-MAD relaxed that cell, and r²SCAN relaxed it further.\nThe energy to move one Al from the grain to each site, without vibrations, so that a negative one attracts it. The learned potential PET-MAD picked and first relaxed these sites, and r²SCAN in the DFT code relaxed them further wherever its forces asked for that. A site's number names a place in that clean boundary, and is the same for every solute in this metal. Its count can take in other sites that are nearly alike.\n  Σ13(31-40) tilt, clean 0.84 J/m² at 0 K:\n    -0.05 eV, counted as 2.0 sites/nm² (in place of one Ti, 0.1 Å from site 10, 12 neighbours at 2.72–3.13 Å and the next at 4.05)\n    +0.05 eV, counted as 2.0 sites/nm² (in place of one Ti, 0.0 Å from site 17, 12 neighbours at 2.72–3.05 Å and the next at 4.11)\n    +0.05 eV, counted as 2.0 sites/nm² (in place of one Ti, 0.1 Å from site 9, 12 neighbours at 2.71–3.17 Å and the next at 4.00)\n  (10-11) twin, clean 0.12 J/m² at 0 K:\n    -0.07 eV, counted as 6.4 sites/nm² (in place of one Ti, 0.0 Å from site 6, with like sites only 2.94 Å apart, 12 neighbours at 2.81–2.92 Å and the next at 4.11)\n    -0.01 eV, counted as 25.8 sites/nm² (in place of one Ti, 0.0 Å from site 8, with like sites only 2.86 Å apart, 12 neighbours at 2.84–2.91 Å and the next at 4.14)\n    +0.03 eV, counted as 6.4 sites/nm² (in place of one Ti, 0.0 Å from site 2, with like sites only 2.94 Å apart, 11 neighbours at 2.67–2.91 Å and the next at 4.02)\n  Σ7(0001) twist, clean 0.39 J/m² at 0 K:\n    -0.05 eV, counted as 15.3 sites/nm² (in place of one Ti, 0.0 Å from site 6, with like sites only 2.92 Å apart, 12 neighbours at 2.78–2.96 Å and the next at 4.11)\n    -0.03 eV, counted as 15.3 sites/nm² (in place of one Ti, 0.0 Å from site 7, with like sites only 2.86 Å apart, 12 neighbours at 2.84–2.92 Å and the next at 4.12)\n    +0.02 eV, counted as 3.8 sites/nm² (in place of one Ti, 0.0 Å from site 5, 12 neighbours at 2.81–2.93 Å and the next at 4.08)\nTo the three boundaries together, at 800 K and a quarter of a monolayer, the free energy of segregation is -0.15 eV. It would be -0.08 without the vibrations and thermal expansion, which are the learned potential's, on the structures that it relaxed.", "cells": [{"cell": "clean grain", "k_mesh": [5, 5, 4], "energy_eV": -240419.26746947475, "stress_GPa": [[-0.0823, -0.0, 0.0], [-0.0, -0.0823, 0.0], [0.0, 0.0, -0.0944]], "total_site_moment_bohr_magnetons": 0.0, "start_made_by": "the ideal lattice", "start_angstrom": {"symbols": ["Ti", "Ti", "Ti", "Ti", "Ti", "Ti", "Ti", "Ti", "Ti", "Ti", "Ti", "Ti", "Ti", "Ti", "Ti", "Ti", "Ti", "Ti", "Ti", "Ti", "Ti", "Ti", "Ti", "Ti", "Ti", "Ti", "Ti", "Ti", "Ti", "Ti", "Ti", "Ti", "Ti", "Ti", "Ti", "Ti", "Ti", "Ti", "Ti", "Ti", "Ti", "Ti", "Ti", "Ti", "Ti", "Ti", "Ti", "Ti", "Ti", "Ti", "Ti", "Ti", "Ti", "Ti", "Ti", "Ti", "Ti", "Ti", "Ti", "Ti", "Ti", "Ti", "Ti", "Ti", "Ti", "Ti", "Ti", "Ti", "Ti", "Ti", "Ti", "Ti", "Ti", "Ti", "Ti", "Ti", "Ti", "Ti", "Ti", "Ti", "Ti", "Ti", "Ti", "Ti", "Ti", "Ti", "Ti", "Ti", "Ti", "Ti", "Ti", "Ti", "Ti", "Ti", "Ti", "Ti"], "cell": [[11.7404, 0.0, 0.0], [-5.8702, 10.167485, 0.0], [0.0, 0.0, 13.9107]], "positions": [[0.0, 0.0, 0.0], [0.0, 1.694581, 2.31845], [0.0, 0.0, 4.6369], [0.0, 1.694581, 6.95535], [0.0, 0.0, 9.2738], [0.0, 1.694581, 11.59225], [-1.46755, 2.541871, 0.0], [-1.46755, 4.236452, 2.31845], [-1.46755, 2.541871, 4.6369], [-1.46755, 4.236452, 6.95535], [-1.46755, 2.541871, 9.2738], [-1.46755, 4.236452, 11.59225], [-2.9351, 5.083742, 0.0], [-2.9351, 6.778323, 2.31845], [-2.9351, 5.083742, 4.6369], [-2.9351, 6.778323, 6.95535], [-2.9351, 5.083742, 9.2738], [-2.9351, 6.778323, 11.59225], [-4.40265, 7.625613, 0.0], [-4.40265, 9.320194, 2.31845], [-4.40265, 7.625613, 4.6369], [-4.40265, 9.320194, 6.95535], [-4.40265, 7.625613, 9.2738], [-4.40265, 9.320194, 11.59225], [2.9351, 0.0, 0.0], [2.9351, 1.694581, 2.31845], [2.9351, 0.0, 4.6369], [2.9351, 1.694581, 6.95535], [2.9351, 0.0, 9.2738], [2.9351, 1.694581, 11.59225], [1.46755, 2.541871, 0.0], [1.46755, 4.236452, 2.31845], [1.46755, 2.541871, 4.6369], [1.46755, 4.236452, 6.95535], [1.46755, 2.541871, 9.2738], [1.46755, 4.236452, 11.59225], [0.0, 5.083742, 0.0], [0.0, 6.778323, 2.31845], [0.0, 5.083742, 4.6369], [0.0, 6.778323, 6.95535], [0.0, 5.083742, 9.2738], [0.0, 6.778323, 11.59225], [-1.46755, 7.625613, 0.0], [-1.46755, 9.320194, 2.31845], [-1.46755, 7.625613, 4.6369], [-1.46755, 9.320194, 6.95535], [-1.46755, 7.625613, 9.2738], [-1.46755, 9.320194, 11.59225], [5.8702, 0.0, 0.0], [5.8702, 1.694581, 2.31845], [5.8702, 0.0, 4.6369], [5.8702, 1.694581, 6.95535], [5.8702, 0.0, 9.2738], [5.8702, 1.694581, 11.59225], [4.40265, 2.541871, 0.0], [4.40265, 4.236452, 2.31845], [4.40265, 2.541871, 4.6369], [4.40265, 4.236452, 6.95535], [4.40265, 2.541871, 9.2738], [4.40265, 4.236452, 11.59225], [2.9351, 5.083742, 0.0], [2.9351, 6.778323, 2.31845], [2.9351, 5.083742, 4.6369], [2.9351, 6.778323, 6.95535], [2.9351, 5.083742, 9.2738], [2.9351, 6.778323, 11.59225], [1.46755, 7.625613, 0.0], [1.46755, 9.320194, 2.31845], [1.46755, 7.625613, 4.6369], [1.46755, 9.320194, 6.95535], [1.46755, 7.625613, 9.2738], [1.46755, 9.320194, 11.59225], [8.8053, 0.0, 0.0], [8.8053, 1.694581, 2.31845], [8.8053, 0.0, 4.6369], [8.8053, 1.694581, 6.95535], [8.8053, 0.0, 9.2738], [8.8053, 1.694581, 11.59225], [7.33775, 2.541871, 0.0], [7.33775, 4.236452, 2.31845], [7.33775, 2.541871, 4.6369], [7.33775, 4.236452, 6.95535], [7.33775, 2.541871, 9.2738], [7.33775, 4.236452, 11.59225], [5.8702, 5.083742, 0.0], [5.8702, 6.778323, 2.31845], [5.8702, 5.083742, 4.6369], [5.8702, 6.778323, 6.95535], [5.8702, 5.083742, 9.2738], [5.8702, 6.778323, 11.59225], [4.40265, 7.625613, 0.0], [4.40265, 9.320194, 2.31845], [4.40265, 7.625613, 4.6369], [4.40265, 9.320194, 6.95535], [4.40265, 7.625613, 9.2738], [4.40265, 9.320194, 11.59225]]}, "relaxed_by_dft_angstrom": {"symbols": ["Ti", "Ti", "Ti", "Ti", "Ti", "Ti", "Ti", "Ti", "Ti", "Ti", "Ti", "Ti", "Ti", "Ti", "Ti", "Ti", "Ti", "Ti", "Ti", "Ti", "Ti", "Ti", "Ti", "Ti", "Ti", "Ti", "Ti", "Ti", "Ti", "Ti", "Ti", "Ti", "Ti", "Ti", "Ti", "Ti", "Ti", "Ti", "Ti", "Ti", "Ti", "Ti", "Ti", "Ti", "Ti", "Ti", "Ti", "Ti", "Ti", "Ti", "Ti", "Ti", "Ti", "Ti", "Ti", "Ti", "Ti", "Ti", "Ti", "Ti", "Ti", "Ti", "Ti", "Ti", "Ti", "Ti", "Ti", "Ti", "Ti", "Ti", "Ti", "Ti", "Ti", "Ti", "Ti", "Ti", "Ti", "Ti", "Ti", "Ti", "Ti", "Ti", "Ti", "Ti", "Ti", "Ti", "Ti", "Ti", "Ti", "Ti", "Ti", "Ti", "Ti", "Ti", "Ti", "Ti"], "cell": [[11.7404, 0.0, 0.0], [-5.8702, 10.167485, 0.0], [0.0, 0.0, 13.9107]], "positions": [[-0.0, -0.0, -0.0], [0.0, 1.694581, 2.31845], [-0.0, -0.0, 4.6369], [0.0, 1.694581, 6.95535], [-0.0, -0.0, 9.2738], [0.0, 1.694581, 11.59225], [-1.46755, 2.541871, -0.0], [-1.46755, 4.236452, 2.31845], [-1.46755, 2.541871, 4.6369], [-1.46755, 4.236452, 6.95535], [-1.46755, 2.541871, 9.2738], [-1.46755, 4.236452, 11.59225], [-2.9351, 5.083742, -0.0], [-2.9351, 6.778323, 2.31845], [-2.9351, 5.083742, 4.6369], [-2.9351, 6.778323, 6.95535], [-2.9351, 5.083742, 9.2738], [-2.9351, 6.778323, 11.59225], [-4.40265, 7.625613, -0.0], [-4.40265, 9.320194, 2.31845], [-4.40265, 7.625613, 4.6369], [-4.40265, 9.320194, 6.95535], [-4.40265, 7.625613, 9.2738], [-4.40265, 9.320194, 11.59225], [2.9351, -0.0, -0.0], [2.9351, 1.694581, 2.31845], [2.9351, -0.0, 4.6369], [2.9351, 1.694581, 6.95535], [2.9351, -0.0, 9.2738], [2.9351, 1.694581, 11.59225], [1.46755, 2.541871, -0.0], [1.46755, 4.236452, 2.31845], [1.46755, 2.541871, 4.6369], [1.46755, 4.236452, 6.95535], [1.46755, 2.541871, 9.2738], [1.46755, 4.236452, 11.59225], [-0.0, 5.083742, -0.0], [-0.0, 6.778323, 2.31845], [-0.0, 5.083742, 4.6369], [-0.0, 6.778323, 6.95535], [-0.0, 5.083742, 9.2738], [-0.0, 6.778323, 11.59225], [-1.46755, 7.625613, -0.0], [-1.46755, 9.320194, 2.31845], [-1.46755, 7.625613, 4.6369], [-1.46755, 9.320194, 6.95535], [-1.46755, 7.625613, 9.2738], [-1.46755, 9.320194, 11.59225], [5.8702, -0.0, -0.0], [5.8702, 1.694581, 2.31845], [5.8702, -0.0, 4.6369], [5.8702, 1.694581, 6.95535], [5.8702, -0.0, 9.2738], [5.8702, 1.694581, 11.59225], [4.40265, 2.541871, -0.0], [4.40265, 4.236452, 2.31845], [4.40265, 2.541871, 4.6369], [4.40265, 4.236452, 6.95535], [4.40265, 2.541871, 9.2738], [4.40265, 4.236452, 11.59225], [2.9351, 5.083742, -0.0], [2.9351, 6.778323, 2.31845], [2.9351, 5.083742, 4.6369], [2.9351, 6.778323, 6.95535], [2.9351, 5.083742, 9.2738], [2.9351, 6.778323, 11.59225], [1.46755, 7.625613, -0.0], [1.46755, 9.320194, 2.31845], [1.46755, 7.625613, 4.6369], [1.46755, 9.320194, 6.95535], [1.46755, 7.625613, 9.2738], [1.46755, 9.320194, 11.59225], [8.8053, -0.0, -0.0], [8.8053, 1.694581, 2.31845], [8.8053, -0.0, 4.6369], [8.8053, 1.694581, 6.95535], [8.8053, -0.0, 9.2738], [8.8053, 1.694581, 11.59225], [7.33775, 2.541871, -0.0], [7.33775, 4.236452, 2.31845], [7.33775, 2.541871, 4.6369], [7.33775, 4.236452, 6.95535], [7.33775, 2.541871, 9.2738], [7.33775, 4.236452, 11.59225], [5.8702, 5.083742, -0.0], [5.8702, 6.778323, 2.31845], [5.8702, 5.083742, 4.6369], [5.8702, 6.778323, 6.95535], [5.8702, 5.083742, 9.2738], [5.8702, 6.778323, 11.59225], [4.40265, 7.625613, -0.0], [4.40265, 9.320194, 2.31845], [4.40265, 7.625613, 4.6369], [4.40265, 9.320194, 6.95535], [4.40265, 7.625613, 9.2738], [4.40265, 9.320194, 11.59225]]}}, {"cell": "grain with one Al", "site": "in place of one Ti, 12 neighbours at 2.85–2.91 Å and the next at 4.15", "energy_from_the_grain_eV": 0.0, "k_mesh": [5, 5, 4], "energy_eV": -238456.3082966584, "stress_GPa": [[0.1195, -0.0, -0.0], [-0.0, 0.1195, -0.0], [-0.0, -0.0, 0.0032]], "total_site_moment_bohr_magnetons": 0.0, "start_made_by": "relaxation in the learned potential PET-MAD", "start_angstrom": {"symbols": ["Al", "Ti", "Ti", "Ti", "Ti", "Ti", "Ti", "Ti", "Ti", "Ti", "Ti", "Ti", "Ti", "Ti", "Ti", "Ti", "Ti", "Ti", "Ti", "Ti", "Ti", "Ti", "Ti", "Ti", "Ti", "Ti", "Ti", "Ti", "Ti", "Ti", "Ti", "Ti", "Ti", "Ti", "Ti", "Ti", "Ti", "Ti", "Ti", "Ti", "Ti", "Ti", "Ti", "Ti", "Ti", "Ti", "Ti", "Ti", "Ti", "Ti", "Ti", "Ti", "Ti", "Ti", "Ti", "Ti", "Ti", "Ti", "Ti", "Ti", "Ti", "Ti", "Ti", "Ti", "Ti", "Ti", "Ti", "Ti", "Ti", "Ti", "Ti", "Ti", "Ti", "Ti", "Ti", "Ti", "Ti", "Ti", "Ti", "Ti", "Ti", "Ti", "Ti", "Ti", "Ti", "Ti", "Ti", "Ti", "Ti", "Ti", "Ti", "Ti", "Ti", "Ti", "Ti", "Ti"], "cell": [[11.7404, 0.0, 0.0], [-5.8702, 10.167485, 0.0], [0.0, 0.0, 13.9107]], "positions": [[0.000944, 0.003896, 0.004883], [0.000944, 1.675308, 2.308176], [0.000944, 0.003896, 4.61619], [0.000944, 1.698341, 6.960233], [0.000944, 0.003896, 9.304276], [0.000944, 1.675308, 11.61229], [-1.487653, 2.502555, 0.004883], [-1.461641, 4.229554, 2.315515], [-1.460669, 2.545321, 4.638429], [-1.466489, 4.241131, 6.960233], [-1.460669, 2.545321, 9.282038], [-1.461641, 4.229554, 11.604951], [-2.927095, 5.091715, 0.004883], [-2.941021, 6.791916, 2.315515], [-2.935175, 5.08705, 4.636128], [-2.93342, 6.781929, 6.960233], [-2.935175, 5.08705, 9.284339], [-2.941021, 6.791916, 11.604951], [-4.449652, 7.632889, 0.004883], [-4.421771, 9.335675, 2.308176], [-4.399124, 7.634875, 4.638429], [-4.401824, 9.324159, 6.960233], [-4.399124, 7.634875, 9.282038], [-4.421771, 9.335675, 11.61229], [2.909145, 0.043729, 0.004883], [2.959913, 1.712258, 2.343965], [2.932689, -0.001022, 4.638429], [2.932355, 1.696347, 6.960233], [2.932689, -0.001022, 9.282038], [2.959913, 1.712258, 11.576501], [1.489541, 2.502555, 0.004883], [1.463529, 4.229554, 2.315515], [1.462557, 2.545321, 4.638429], [1.468377, 4.241131, 6.960233], [1.462557, 2.545321, 9.282038], [1.463529, 4.229554, 11.604951], [0.000944, 5.056669, 0.004883], [0.000944, 6.782219, 2.304358], [0.000944, 5.088768, 4.635087], [0.000944, 6.782219, 6.960233], [0.000944, 5.088768, 9.285379], [0.000944, 6.782219, 11.616108], [-1.493427, 7.644995, 0.004883], [-1.478436, 9.325188, 2.315515], [-1.465627, 7.628945, 4.635087], [-1.465987, 9.323598, 6.960233], [-1.465627, 7.628945, 9.285379], [-1.478436, 9.325188, 11.604951], [5.871144, -0.004257, 0.004883], [5.871144, 1.69864, 2.319358], [5.871144, 0.005073, 4.636128], [5.871144, 1.694663, 6.960233], [5.871144, 0.005073, 9.284339], [5.871144, 1.69864, 11.601109], [4.39135, 2.538698, 0.004883], [4.403735, 4.240267, 2.319358], [4.408707, 2.548719, 4.651246], [4.400291, 4.242255, 6.960233], [4.408707, 2.548719, 9.26922], [4.403735, 4.240267, 11.601109], [2.928983, 5.091715, 0.004883], [2.94291, 6.791916, 2.315515], [2.937063, 5.08705, 4.636128], [2.935308, 6.781929, 6.960233], [2.937063, 5.08705, 9.284339], [2.94291, 6.791916, 11.604951], [1.495315, 7.644995, 0.004883], [1.480324, 9.325188, 2.315515], [1.467516, 7.628945, 4.635087], [1.467875, 9.323598, 6.960233], [1.467516, 7.628945, 9.285379], [1.480324, 9.325188, 11.604951], [8.833143, 0.043729, 0.004883], [8.782375, 1.712258, 2.343965], [8.809599, -0.001022, 4.638429], [8.809933, 1.696347, 6.960233], [8.809599, -0.001022, 9.282038], [8.782375, 1.712258, 11.576501], [7.350938, 2.538698, 0.004883], [7.338553, 4.240267, 2.319358], [7.333581, 2.548719, 4.651246], [7.341997, 4.242255, 6.960233], [7.333581, 2.548719, 9.26922], [7.338553, 4.240267, 11.601109], [5.871144, 5.101777, 0.004883], [5.871144, 6.754658, 2.343965], [5.871144, 5.081735, 4.651246], [5.871144, 6.786479, 6.960233], [5.871144, 5.081735, 9.26922], [5.871144, 6.754658, 11.576501], [4.45154, 7.632889, 0.004883], [4.423659, 9.335675, 2.308176], [4.401012, 7.634875, 4.638429], [4.403712, 9.324159, 6.960233], [4.401012, 7.634875, 9.282038], [4.423659, 9.335675, 11.61229]]}, "relaxed_by_dft_angstrom": {"symbols": ["Al", "Ti", "Ti", "Ti", "Ti", "Ti", "Ti", "Ti", "Ti", "Ti", "Ti", "Ti", "Ti", "Ti", "Ti", "Ti", "Ti", "Ti", "Ti", "Ti", "Ti", "Ti", "Ti", "Ti", "Ti", "Ti", "Ti", "Ti", "Ti", "Ti", "Ti", "Ti", "Ti", "Ti", "Ti", "Ti", "Ti", "Ti", "Ti", "Ti", "Ti", "Ti", "Ti", "Ti", "Ti", "Ti", "Ti", "Ti", "Ti", "Ti", "Ti", "Ti", "Ti", "Ti", "Ti", "Ti", "Ti", "Ti", "Ti", "Ti", "Ti", "Ti", "Ti", "Ti", "Ti", "Ti", "Ti", "Ti", "Ti", "Ti", "Ti", "Ti", "Ti", "Ti", "Ti", "Ti", "Ti", "Ti", "Ti", "Ti", "Ti", "Ti", "Ti", "Ti", "Ti", "Ti", "Ti", "Ti", "Ti", "Ti", "Ti", "Ti", "Ti", "Ti", "Ti", "Ti"], "cell": [[11.7404, 0.0, 0.0], [-5.8702, 10.167485, 0.0], [0.0, 0.0, 13.9107]], "positions": [[0.000944, 0.003896, 0.004883], [0.000944, 1.672101, 2.312092], [0.000944, 0.003896, 4.61866], [0.000944, 1.699729, 6.960233], [0.000944, 0.003896, 9.301806], [0.000944, 1.672101, 11.608375], [-1.475453, 2.509036, 0.004883], [-1.462157, 4.233631, 2.319044], [-1.460127, 2.544891, 4.6373], [-1.468655, 4.241042, 6.960233], [-1.460127, 2.544891, 9.283166], [-1.462157, 4.233631, 11.601422], [-2.93757, 5.085667, 0.004883], [-2.937749, 6.789431, 2.319044], [-2.934206, 5.08761, 4.635687], [-2.93458, 6.780097, 6.960233], [-2.934206, 5.08761, 9.284779], [-2.937749, 6.789431, 11.601422], [-4.43794, 7.640214, 0.004883], [-4.424549, 9.337279, 2.312092], [-4.399225, 7.635559, 4.6373], [-4.400622, 9.323465, 6.960233], [-4.399225, 7.635559, 9.283166], [-4.424549, 9.337279, 11.608375], [2.908657, 0.029923, 0.004883], [2.965654, 1.715572, 2.344775], [2.932046, -0.001277, 4.6373], [2.92739, 1.69348, 6.960233], [2.932046, -0.001277, 9.283166], [2.965654, 1.715572, 11.575691], [1.477341, 2.509036, 0.004883], [1.464045, 4.233631, 2.319044], [1.462015, 2.544891, 4.6373], [1.470543, 4.241042, 6.960233], [1.462015, 2.544891, 9.283166], [1.464045, 4.233631, 11.601422], [0.000944, 5.0781, 0.004883], [0.000944, 6.782219, 2.315319], [0.000944, 5.089697, 4.640262], [0.000944, 6.782219, 6.960233], [0.000944, 5.089697, 9.280204], [0.000944, 6.782219, 11.605147], [-1.474866, 7.634279, 0.004883], [-1.474648, 9.323596, 2.319044], [-1.464823, 7.628481, 4.640262], [-1.46498, 9.325518, 6.960233], [-1.464823, 7.628481, 9.280204], [-1.474648, 9.323596, 11.601422], [5.871144, 0.007838, 0.004883], [5.871144, 1.706318, 2.329979], [5.871144, 0.003954, 4.635687], [5.871144, 1.692732, 6.960233], [5.871144, 0.003954, 9.284779], [5.871144, 1.706318, 11.590488], [4.408253, 2.548457, 0.004883], [4.410385, 4.236428, 2.329979], [4.405976, 2.547142, 4.654023], [4.398619, 4.24322, 6.960233], [4.405976, 2.547142, 9.266443], [4.410385, 4.236428, 11.590488], [2.939458, 5.085667, 0.004883], [2.939637, 6.789431, 2.319044], [2.936094, 5.08761, 4.635687], [2.936468, 6.780097, 6.960233], [2.936094, 5.08761, 9.284779], [2.939637, 6.789431, 11.601422], [1.476754, 7.634279, 0.004883], [1.476536, 9.323596, 2.319044], [1.466711, 7.628481, 4.640262], [1.466868, 9.325518, 6.960233], [1.466711, 7.628481, 9.280204], [1.476536, 9.323596, 11.601422], [8.833631, 0.029923, 0.004883], [8.776634, 1.715572, 2.344775], [8.810243, -0.001277, 4.6373], [8.814898, 1.69348, 6.960233], [8.810243, -0.001277, 9.283166], [8.776634, 1.715572, 11.575691], [7.334036, 2.548457, 0.004883], [7.331903, 4.236428, 2.329979], [7.336313, 2.547142, 4.654023], [7.343669, 4.24322, 6.960233], [7.336313, 2.547142, 9.266443], [7.331903, 4.236428, 11.590488], [5.871144, 5.082259, 0.004883], [5.871144, 6.748029, 2.344775], [5.871144, 5.084889, 4.654023], [5.871144, 6.792212, 6.960233], [5.871144, 5.084889, 9.266443], [5.871144, 6.748029, 11.575691], [4.439828, 7.640214, 0.004883], [4.426437, 9.337279, 2.312092], [4.401113, 7.635559, 4.6373], [4.40251, 9.323465, 6.960233], [4.401113, 7.635559, 9.283166], [4.426437, 9.337279, 11.608375]]}}, {"cell": "clean Σ13(31-40) tilt boundary", "k_mesh": [4, 3, 2], "energy_eV": -280478.9120762817, "stress_GPa": [[-3.136, -0.0759, -0.1435], [-0.0759, -0.3206, -0.0244], [-0.1435, -0.0244, -0.8672]], "total_site_moment_bohr_magnetons": 0.0, "start_made_by": "relaxation in the learned potential PET-MAD", "start_angstrom": {"symbols": ["Ti", "Ti", "Ti", "Ti", "Ti", "Ti", "Ti", "Ti", "Ti", "Ti", "Ti", "Ti", "Ti", "Ti", "Ti", "Ti", "Ti", "Ti", "Ti", "Ti", "Ti", "Ti", "Ti", "Ti", "Ti", "Ti", "Ti", "Ti", "Ti", "Ti", "Ti", "Ti", "Ti", "Ti", "Ti", "Ti", "Ti", "Ti", "Ti", "Ti", "Ti", "Ti", "Ti", "Ti", "Ti", "Ti", "Ti", "Ti", "Ti", "Ti", "Ti", "Ti", "Ti", "Ti", "Ti", "Ti", "Ti", "Ti", "Ti", "Ti", "Ti", "Ti", "Ti", "Ti", "Ti", "Ti", "Ti", "Ti", "Ti", "Ti", "Ti", "Ti", "Ti", "Ti", "Ti", "Ti", "Ti", "Ti", "Ti", "Ti", "Ti", "Ti", "Ti", "Ti", "Ti", "Ti", "Ti", "Ti", "Ti", "Ti", "Ti", "Ti", "Ti", "Ti", "Ti", "Ti", "Ti", "Ti", "Ti", "Ti", "Ti", "Ti", "Ti", "Ti", "Ti", "Ti", "Ti", "Ti", "Ti", "Ti", "Ti", "Ti"], "cell": [[9.2738, 0.0, 0.0], [0.0, 10.582654, 0.0], [2.086605, -4.938572, 19.524311]], "positions": [[8.28454, 0.054344, 15.128377], [10.50137, 6.194177, 14.885966], [7.538523, 2.852863, 15.818952], [10.363365, -1.494287, 15.483573], [8.005874, 5.680644, 16.382661], [10.213457, 1.228113, 16.4364], [7.984972, -2.030272, 17.153544], [10.044853, 4.093215, 16.814181], [7.900077, 0.761094, 18.014877], [10.309619, -3.689929, 17.655989], [7.80404, 3.67524, 18.53224], [10.24223, -0.876169, 18.376243], [7.956606, -4.107916, 19.294708], [10.191912, 2.090138, 19.084585], [1.199149, 3.616692, 0.462917], [3.434455, 9.814746, 0.252795], [1.148831, 6.582999, 1.17126], [3.587021, 2.03159, 1.015263], [1.081442, 9.396759, 1.891513], [3.490984, 4.945736, 1.532626], [1.346208, 1.613615, 2.733321], [3.40609, 7.737102, 2.393959], [1.177604, 4.478717, 3.111103], [3.385187, 0.026186, 3.164842], [1.027696, 7.201117, 4.06393], [3.852539, 2.853967, 3.72855], [0.889691, -0.487348, 4.661536], [3.106521, 5.652486, 4.419126], [9.22433, 2.667513, 14.161333], [3.19349, -2.632634, 14.402546], [8.777668, 5.357126, 13.477312], [1.925109, 0.89383, 13.749151], [9.54044, -2.452385, 12.815077], [2.073404, 3.833525, 13.125368], [9.078475, 0.382243, 12.218897], [2.203842, 6.518549, 12.106542], [9.113709, 3.333952, 11.418415], [2.378839, -1.214925, 11.834881], [9.151986, 6.068601, 10.530876], [2.144233, 1.670867, 11.042547], [9.231581, -1.655996, 10.125378], [2.240914, 4.457767, 10.149531], [9.150147, 1.249063, 9.397972], [2.15948, 7.362826, 9.422124], [9.246828, 4.035963, 8.504955], [2.239075, -0.361771, 9.016626], [9.012222, 6.921755, 7.712621], [2.277352, 2.372878, 8.129088], [9.187219, -0.811719, 7.44096], [2.312587, 5.324586, 7.328606], [9.317657, 1.873305, 6.422135], [1.850622, 8.159215, 6.732426], [9.465952, 4.813, 5.798351], [2.613393, 0.349703, 6.07019], [8.197571, 8.339464, 5.144956], [2.166732, 3.039317, 5.38617], [3.64764, 0.054344, 15.128377], [5.86447, 6.194177, 14.885966], [2.901623, 2.852863, 15.818952], [5.726465, -1.494287, 15.483573], [3.368974, 5.680644, 16.382661], [5.576557, 1.228113, 16.4364], [3.348072, -2.030272, 17.153544], [5.407953, 4.093215, 16.814181], [3.263177, 0.761094, 18.014877], [5.672719, -3.689929, 17.655989], [3.16714, 3.67524, 18.53224], [5.60533, -0.876169, 18.376243], [3.319706, -4.107916, 19.294708], [5.555012, 2.090138, 19.084585], [5.836049, 3.616692, 0.462917], [8.071355, 9.814746, 0.252795], [5.785731, 6.582999, 1.17126], [8.223921, 2.03159, 1.015263], [5.718342, 9.396759, 1.891513], [8.127884, 4.945736, 1.532626], [5.983108, 1.613615, 2.733321], [8.04299, 7.737102, 2.393959], [5.814504, 4.478717, 3.111103], [8.022087, 0.026186, 3.164842], [5.664596, 7.201117, 4.06393], [8.489439, 2.853967, 3.72855], [5.526591, -0.487348, 4.661536], [7.743421, 5.652486, 4.419126], [4.58743, 2.667513, 14.161333], [7.83039, -2.632634, 14.402546], [4.140768, 5.357126, 13.477312], [6.562009, 0.89383, 13.749151], [4.90354, -2.452385, 12.815077], [6.710304, 3.833525, 13.125368], [4.441575, 0.382243, 12.218897], [6.840742, 6.518549, 12.106542], [4.476809, 3.333952, 11.418415], [7.015739, -1.214925, 11.834881], [4.515086, 6.068601, 10.530876], [6.781133, 1.670867, 11.042547], [4.594681, -1.655996, 10.125378], [6.877814, 4.457767, 10.149531], [4.513247, 1.249063, 9.397972], [6.79638, 7.362826, 9.422124], [4.609928, 4.035963, 8.504955], [6.875975, -0.361771, 9.016626], [4.375322, 6.921755, 7.712621], [6.914252, 2.372878, 8.129088], [4.550319, -0.811719, 7.44096], [6.949487, 5.324586, 7.328606], [4.680757, 1.873305, 6.422135], [6.487522, 8.159215, 6.732426], [4.829052, 4.813, 5.798351], [7.250293, 0.349703, 6.07019], [3.560671, 8.339464, 5.144956], [6.803632, 3.039317, 5.38617]]}, "relaxed_by_dft_angstrom": {"symbols": ["Ti", "Ti", "Ti", "Ti", "Ti", "Ti", "Ti", "Ti", "Ti", "Ti", "Ti", "Ti", "Ti", "Ti", "Ti", "Ti", "Ti", "Ti", "Ti", "Ti", "Ti", "Ti", "Ti", "Ti", "Ti", "Ti", "Ti", "Ti", "Ti", "Ti", "Ti", "Ti", "Ti", "Ti", "Ti", "Ti", "Ti", "Ti", "Ti", "Ti", "Ti", "Ti", "Ti", "Ti", "Ti", "Ti", "Ti", "Ti", "Ti", "Ti", "Ti", "Ti", "Ti", "Ti", "Ti", "Ti", "Ti", "Ti", "Ti", "Ti", "Ti", "Ti", "Ti", "Ti", "Ti", "Ti", "Ti", "Ti", "Ti", "Ti", "Ti", "Ti", "Ti", "Ti", "Ti", "Ti", "Ti", "Ti", "Ti", "Ti", "Ti", "Ti", "Ti", "Ti", "Ti", "Ti", "Ti", "Ti", "Ti", "Ti", "Ti", "Ti", "Ti", "Ti", "Ti", "Ti", "Ti", "Ti", "Ti", "Ti", "Ti", "Ti", "Ti", "Ti", "Ti", "Ti", "Ti", "Ti", "Ti", "Ti", "Ti", "Ti"], "cell": [[9.2738, 0.0, 0.0], [0.0, 10.582654, 0.0], [2.086605, -4.938572, 19.524311]], "positions": [[8.266245, -0.003844, 15.125327], [10.488684, 6.119645, 14.911225], [7.601742, 2.863128, 15.837667], [10.343627, -1.551484, 15.533203], [7.991599, 5.681297, 16.443662], [10.244124, 1.194685, 16.413109], [7.950306, -2.040427, 17.19225], [10.093816, 4.073308, 16.882448], [7.910004, 0.767075, 17.980974], [10.285554, -3.683872, 17.661337], [7.833141, 3.657098, 18.557568], [10.222191, -0.878294, 18.394464], [7.947344, -4.088056, 19.29952], [10.214422, 2.043683, 19.083473], [1.176639, 3.663147, 0.464029], [3.443718, 9.794886, 0.247982], [1.16887, 6.585124, 1.153038], [3.55792, 2.049732, 0.989935], [1.105507, 9.390702, 1.886165], [3.481057, 4.939755, 1.566528], [1.297245, 1.633522, 2.665054], [3.440755, 7.747257, 2.355253], [1.146937, 4.512145, 3.134393], [3.399462, 0.025533, 3.103841], [1.047434, 7.258314, 4.0143], [3.789319, 2.843702, 3.709835], [0.902377, -0.412815, 4.636277], [3.124816, 5.710673, 4.422176], [9.23041, 2.62554, 14.116963], [3.206888, -2.692462, 14.452464], [8.82481, 5.311663, 13.444288], [1.936064, 0.812288, 13.72427], [9.512648, -2.419723, 12.813399], [2.11737, 3.764682, 13.100728], [9.10428, 0.410212, 12.159538], [2.169004, 6.491472, 12.125931], [9.143169, 3.333716, 11.389454], [2.366476, -1.235673, 11.780823], [9.128286, 6.096689, 10.534258], [2.159727, 1.670412, 11.020416], [9.245279, -1.649528, 10.119512], [2.241889, 4.450624, 10.15898], [9.149172, 1.256206, 9.388523], [2.145783, 7.356358, 9.427991], [9.231334, 4.036418, 8.527087], [2.262776, -0.389859, 9.013244], [9.024585, 6.942502, 7.76668], [2.247892, 2.373114, 8.158049], [9.222057, -0.784643, 7.421572], [2.286781, 5.296618, 7.387965], [9.273691, 1.942148, 6.446775], [1.878413, 8.126553, 6.734103], [9.454997, 4.894541, 5.823233], [2.566251, 0.395167, 6.103214], [8.184173, 8.399292, 5.095038], [2.160651, 3.08129, 5.43054], [3.629345, -0.003844, 15.125327], [5.851784, 6.119645, 14.911225], [2.964842, 2.863128, 15.837667], [5.706727, -1.551484, 15.533203], [3.354699, 5.681297, 16.443662], [5.607224, 1.194685, 16.413109], [3.313406, -2.040427, 17.19225], [5.456916, 4.073308, 16.882448], [3.273104, 0.767075, 17.980974], [5.648654, -3.683872, 17.661337], [3.196241, 3.657098, 18.557568], [5.585291, -0.878294, 18.394464], [3.310444, -4.088056, 19.29952], [5.577522, 2.043683, 19.083473], [5.813539, 3.663147, 0.464029], [8.080618, 9.794886, 0.247982], [5.80577, 6.585124, 1.153038], [8.19482, 2.049732, 0.989935], [5.742407, 9.390702, 1.886165], [8.117957, 4.939755, 1.566528], [5.934145, 1.633522, 2.665054], [8.077655, 7.747257, 2.355253], [5.783837, 4.512145, 3.134393], [8.036362, 0.025533, 3.103841], [5.684334, 7.258314, 4.0143], [8.426219, 2.843702, 3.709835], [5.539277, -0.412815, 4.636277], [7.761716, 5.710673, 4.422176], [4.59351, 2.62554, 14.116963], [7.843788, -2.692462, 14.452464], [4.18791, 5.311663, 13.444288], [6.572964, 0.812288, 13.72427], [4.875748, -2.419723, 12.813399], [6.75427, 3.764682, 13.100728], [4.46738, 0.410212, 12.159538], [6.805904, 6.491472, 12.125931], [4.506269, 3.333716, 11.389454], [7.003376, -1.235673, 11.780823], [4.491386, 6.096689, 10.534258], [6.796627, 1.670412, 11.020416], [4.608379, -1.649528, 10.119512], [6.878789, 4.450624, 10.15898], [4.512272, 1.256206, 9.388523], [6.782683, 7.356358, 9.427991], [4.594434, 4.036418, 8.527087], [6.899676, -0.389859, 9.013244], [4.387685, 6.942502, 7.76668], [6.884792, 2.373114, 8.158049], [4.585157, -0.784643, 7.421572], [6.923681, 5.296618, 7.387965], [4.636791, 1.942148, 6.446775], [6.515313, 8.126553, 6.734103], [4.818097, 4.894541, 5.823233], [7.203151, 0.395167, 6.103214], [3.547273, 8.399292, 5.095038], [6.797551, 3.08129, 5.43054]]}}, {"cell": "Σ13(31-40) tilt boundary with one Al", "site": "in place of one Ti, 0.1 Å from site 10, 12 neighbours at 2.72–3.13 Å and the next at 4.05", "energy_from_the_grain_eV": -0.051, "k_mesh": [4, 3, 2], "energy_eV": -278515.9981930021, "stress_GPa": [[-3.108, -0.1738, -0.2127], [-0.1738, -0.371, -0.1686], [-0.2127, -0.1686, -0.4606]], "total_site_moment_bohr_magnetons": 0.0, "start_made_by": "relaxation in the learned potential PET-MAD", "start_angstrom": {"symbols": ["Ti", "Ti", "Ti", "Ti", "Ti", "Ti", "Ti", "Ti", "Ti", "Ti", "Ti", "Ti", "Ti", "Ti", "Ti", "Ti", "Ti", "Ti", "Ti", "Ti", "Ti", "Ti", "Al", "Ti", "Ti", "Ti", "Ti", "Ti", "Ti", "Ti", "Ti", "Ti", "Ti", "Ti", "Ti", "Ti", "Ti", "Ti", "Ti", "Ti", "Ti", "Ti", "Ti", "Ti", "Ti", "Ti", "Ti", "Ti", "Ti", "Ti", "Ti", "Ti", "Ti", "Ti", "Ti", "Ti", "Ti", "Ti", "Ti", "Ti", "Ti", "Ti", "Ti", "Ti", "Ti", "Ti", "Ti", "Ti", "Ti", "Ti", "Ti", "Ti", "Ti", "Ti", "Ti", "Ti", "Ti", "Ti", "Ti", "Ti", "Ti", "Ti", "Ti", "Ti", "Ti", "Ti", "Ti", "Ti", "Ti", "Ti", "Ti", "Ti", "Ti", "Ti", "Ti", "Ti", "Ti", "Ti", "Ti", "Ti", "Ti", "Ti", "Ti", "Ti", "Ti", "Ti", "Ti", "Ti", "Ti", "Ti", "Ti", "Ti"], "cell": [[9.2738, 0.0, 0.0], [0.0, 10.582654, 0.0], [2.086605, -4.938572, 19.524311]], "positions": [[8.278036, -0.011558, 15.126536], [10.490938, 6.096745, 14.907339], [7.594603, 2.847126, 15.833687], [10.342003, -1.563487, 15.555739], [7.986634, 5.667064, 16.447948], [10.254592, 1.171815, 16.437872], [7.942654, -2.044224, 17.221665], [10.089499, 4.048774, 16.891618], [7.90664, 0.755993, 17.989107], [10.287701, -3.690548, 17.644229], [7.829934, 3.616042, 18.572261], [10.222234, -0.897839, 18.436362], [7.941541, -4.111205, 19.255507], [10.219531, 2.001839, 19.11273], [1.170013, 3.625868, 0.532895], [3.434431, 9.781847, 0.224276], [1.167821, 6.585565, 1.227375], [3.570189, 2.003991, 0.966285], [1.105267, 9.397457, 1.89407], [3.455927, 4.949298, 1.635227], [1.280094, 1.698122, 2.657858], [3.473824, 7.806504, 2.366571], [1.136773, 4.530226, 3.202805], [3.378685, 0.07229, 3.097551], [1.081866, 7.248621, 3.997425], [3.752827, 2.879397, 3.664297], [0.907422, -0.396213, 4.622164], [3.204413, 5.796433, 4.427071], [9.230764, 2.615298, 14.123042], [3.211516, -2.70941, 14.478557], [8.82307, 5.305745, 13.445956], [1.931731, 0.795593, 13.738845], [9.51366, -2.418768, 12.821717], [2.117529, 3.74862, 13.101759], [9.105746, 0.413742, 12.158745], [2.175283, 6.485574, 12.130209], [9.146174, 3.33822, 11.386252], [2.370883, -1.241414, 11.784504], [9.133876, 6.105121, 10.534524], [2.163544, 1.668959, 11.026126], [9.250672, -1.63964, 10.123375], [2.248053, 4.453572, 10.159355], [9.155393, 1.269184, 9.388523], [2.152035, 7.367366, 9.424901], [9.239528, 4.049542, 8.518274], [2.270232, -0.382855, 9.012156], [9.039917, 6.949599, 7.757677], [2.254254, 2.388544, 8.147361], [9.229923, -0.771287, 7.421729], [2.295053, 5.321437, 7.378231], [9.281793, 1.9486, 6.434483], [1.881836, 8.148247, 6.719626], [9.442173, 4.873162, 5.83443], [2.559914, 0.442417, 6.093222], [8.22653, 8.404995, 5.102665], [2.172847, 3.143729, 5.448917], [3.633719, -0.009779, 15.13479], [5.84709, 6.106211, 14.907024], [2.965195, 2.84438, 15.843632], [5.708202, -1.549389, 15.555533], [3.347214, 5.660907, 16.461909], [5.588366, 1.188749, 16.443184], [3.308861, -2.035347, 17.226421], [5.459889, 4.062547, 16.89301], [3.269188, 0.740067, 18.041246], [5.635301, -3.681579, 17.64313], [3.196569, 3.613432, 18.571638], [5.573209, -0.883075, 18.436987], [3.305666, -4.090935, 19.31787], [5.568024, 2.013638, 19.116961], [5.803074, 3.6809, 0.498209], [8.080952, 9.765428, 0.213705], [5.806676, 6.571777, 1.176145], [8.154827, 1.983344, 0.974291], [5.737842, 9.445981, 1.861204], [8.132773, 4.896998, 1.619205], [5.922072, 1.657726, 2.684294], [8.067362, 7.785786, 2.355074], [5.782757, 4.541035, 3.161353], [8.025004, 0.021908, 3.094187], [5.714278, 7.297157, 4.036014], [8.374415, 2.802953, 3.685013], [5.53665, -0.389752, 4.616448], [7.820038, 5.738653, 4.385874], [4.59438, 2.618118, 14.122808], [7.844017, -2.704097, 14.471926], [4.183031, 5.307234, 13.449423], [6.568928, 0.801624, 13.740022], [4.874151, -2.416428, 12.822444], [6.753507, 3.753807, 13.099526], [4.469366, 0.416881, 12.159905], [6.807845, 6.487145, 12.128162], [4.509272, 3.345536, 11.382579], [7.00649, -1.24024, 11.789291], [4.49637, 6.108232, 10.524919], [6.799144, 1.671745, 11.024381], [4.614766, -1.635923, 10.11915], [6.884957, 4.454535, 10.157402], [4.517319, 1.274142, 9.385756], [6.791035, 7.363211, 9.425456], [4.602322, 4.05833, 8.517854], [6.908418, -0.377117, 9.018478], [4.392351, 6.97987, 7.749095], [6.886882, 2.382669, 8.149936], [4.603407, -0.743068, 7.417361], [6.940288, 5.325582, 7.374774], [4.63207, 1.970478, 6.413304], [6.533044, 8.158223, 6.737404], [4.821006, 4.914813, 5.831869], [7.206681, 0.415401, 6.090574], [3.556876, 8.45672, 5.090501], [6.815336, 3.117512, 5.444951]]}, "relaxed_by_dft_angstrom": {"symbols": ["Ti", "Ti", "Ti", "Ti", "Ti", "Ti", "Ti", "Ti", "Ti", "Ti", "Ti", "Ti", "Ti", "Ti", "Ti", "Ti", "Ti", "Ti", "Ti", "Ti", "Ti", "Ti", "Al", "Ti", "Ti", "Ti", "Ti", "Ti", "Ti", "Ti", "Ti", "Ti", "Ti", "Ti", "Ti", "Ti", "Ti", "Ti", "Ti", "Ti", "Ti", "Ti", "Ti", "Ti", "Ti", "Ti", "Ti", "Ti", "Ti", "Ti", "Ti", "Ti", "Ti", "Ti", "Ti", "Ti", "Ti", "Ti", "Ti", "Ti", "Ti", "Ti", "Ti", "Ti", "Ti", "Ti", "Ti", "Ti", "Ti", "Ti", "Ti", "Ti", "Ti", "Ti", "Ti", "Ti", "Ti", "Ti", "Ti", "Ti", "Ti", "Ti", "Ti", "Ti", "Ti", "Ti", "Ti", "Ti", "Ti", "Ti", "Ti", "Ti", "Ti", "Ti", "Ti", "Ti", "Ti", "Ti", "Ti", "Ti", "Ti", "Ti", "Ti", "Ti", "Ti", "Ti", "Ti", "Ti", "Ti", "Ti", "Ti", "Ti"], "cell": [[9.2738, 0.0, 0.0], [0.0, 10.582654, 0.0], [2.086605, -4.938572, 19.524311]], "positions": [[8.278537, -0.01227, 15.123414], [10.496728, 6.096713, 14.905646], [7.594504, 2.844523, 15.840528], [10.338171, -1.564668, 15.549578], [7.986751, 5.664893, 16.442825], [10.251621, 1.171975, 16.441961], [7.939131, -2.038758, 17.219534], [10.08962, 4.048395, 16.885855], [7.903711, 0.758602, 17.992944], [10.281176, -3.697381, 17.642514], [7.83182, 3.632992, 18.570786], [10.21455, -0.89693, 18.417267], [7.934037, -4.102822, 19.274154], [10.211675, 2.015367, 19.11253], [1.157736, 3.622747, 0.521863], [3.435454, 9.789516, 0.230117], [1.167944, 6.594108, 1.226189], [3.560545, 2.021224, 0.960609], [1.094181, 9.410441, 1.896851], [3.4462, 4.956378, 1.635028], [1.278421, 1.688298, 2.666329], [3.46278, 7.802922, 2.374607], [1.139306, 4.513522, 3.192628], [3.382735, 0.061776, 3.091309], [1.077257, 7.222123, 4.001319], [3.757291, 2.867357, 3.684389], [0.908765, -0.404116, 4.621457], [3.212303, 5.785592, 4.42701], [9.230967, 2.614295, 14.124346], [3.213881, -2.708515, 14.480741], [8.826364, 5.306387, 13.447811], [1.931547, 0.802086, 13.740911], [9.51128, -2.420125, 12.818966], [2.120914, 3.754204, 13.106473], [9.111694, 0.417685, 12.15675], [2.175299, 6.486241, 12.131855], [9.151174, 3.344744, 11.389636], [2.371648, -1.235922, 11.785431], [9.138625, 6.107736, 10.530519], [2.170376, 1.676654, 11.020941], [9.250543, -1.638965, 10.119963], [2.251671, 4.457874, 10.155527], [9.161886, 1.275156, 9.38292], [2.158352, 7.370651, 9.426707], [9.240782, 4.047797, 8.524099], [2.272737, -0.377014, 9.011099], [9.045521, 6.951931, 7.759727], [2.265419, 2.393641, 8.145265], [9.239612, -0.76842, 7.418845], [2.290257, 5.315415, 7.388538], [9.282649, 1.955137, 6.444665], [1.888149, 8.152805, 6.719679], [9.452528, 4.872992, 5.805889], [2.56438, 0.43517, 6.08666], [8.234976, 8.398777, 5.105782], [2.167736, 3.153333, 5.40922], [3.631443, -0.015296, 15.138301], [5.854354, 6.102069, 14.906172], [2.964936, 2.844661, 15.852266], [5.706078, -1.553923, 15.547764], [3.348047, 5.66063, 16.456597], [5.590146, 1.181118, 16.444256], [3.308595, -2.036711, 17.216151], [5.45803, 4.055829, 16.890795], [3.265955, 0.74683, 18.042192], [5.640378, -3.69094, 17.643378], [3.190358, 3.634001, 18.568038], [5.572921, -0.879741, 18.427231], [3.299665, -4.101747, 19.300416], [5.570537, 2.033685, 19.114017], [5.789232, 3.682868, 0.500197], [8.070175, 9.777752, 0.232103], [5.806287, 6.566265, 1.183795], [8.152237, 1.994949, 0.97268], [5.72894, 9.423803, 1.870375], [8.121874, 4.898582, 1.616975], [5.906481, 1.645642, 2.666129], [8.058816, 7.782785, 2.357462], [5.780099, 4.532146, 3.147524], [8.01479, 0.017117, 3.09277], [5.716225, 7.297208, 4.051194], [8.35856, 2.802098, 3.683213], [5.541857, -0.388208, 4.621645], [7.810225, 5.732409, 4.394722], [4.594687, 2.614426, 14.126075], [7.846202, -2.704419, 14.472774], [4.188331, 5.306718, 13.449617], [6.567896, 0.802606, 13.742654], [4.872784, -2.418241, 12.818836], [6.75709, 3.756332, 13.105105], [4.4748, 0.419967, 12.161938], [6.810886, 6.487165, 12.13004], [4.512614, 3.347096, 11.388213], [7.00821, -1.2357, 11.789508], [4.498987, 6.111359, 10.531167], [6.806109, 1.677914, 11.020717], [4.616645, -1.630828, 10.118404], [6.890467, 4.459503, 10.157486], [4.521984, 1.275054, 9.386341], [6.79249, 7.365816, 9.427939], [4.611056, 4.065718, 8.52234], [6.912431, -0.373936, 9.01378], [4.395014, 6.974633, 7.748127], [6.887788, 2.387145, 8.14784], [4.60422, -0.749376, 7.425783], [6.941949, 5.32243, 7.378816], [4.643309, 1.961102, 6.415925], [6.539704, 8.153125, 6.746221], [4.811899, 4.910987, 5.853463], [7.215877, 0.407631, 6.091321], [3.562871, 8.459721, 5.105586], [6.811035, 3.090391, 5.434658]]}}, {"cell": "Σ13(31-40) tilt boundary with one Al", "site": "in place of one Ti, 0.0 Å from site 17, 12 neighbours at 2.72–3.05 Å and the next at 4.11", "energy_from_the_grain_eV": 0.048, "k_mesh": [4, 3, 2], "energy_eV": -278515.90563285735, "stress_GPa": [[-3.0185, -0.0052, -0.2739], [-0.0052, -0.173, -0.012], [-0.2739, -0.012, -0.7492]], "total_site_moment_bohr_magnetons": 0.0, "start_made_by": "relaxation in the learned potential PET-MAD", "start_angstrom": {"symbols": ["Ti", "Ti", "Ti", "Ti", "Al", "Ti", "Ti", "Ti", "Ti", "Ti", "Ti", "Ti", "Ti", "Ti", "Ti", "Ti", "Ti", "Ti", "Ti", "Ti", "Ti", "Ti", "Ti", "Ti", "Ti", "Ti", "Ti", "Ti", "Ti", "Ti", "Ti", "Ti", "Ti", "Ti", "Ti", "Ti", "Ti", "Ti", "Ti", "Ti", "Ti", "Ti", "Ti", "Ti", "Ti", "Ti", "Ti", "Ti", "Ti", "Ti", "Ti", "Ti", "Ti", "Ti", "Ti", "Ti", "Ti", "Ti", "Ti", "Ti", "Ti", "Ti", "Ti", "Ti", "Ti", "Ti", "Ti", "Ti", "Ti", "Ti", "Ti", "Ti", "Ti", "Ti", "Ti", "Ti", "Ti", "Ti", "Ti", "Ti", "Ti", "Ti", "Ti", "Ti", "Ti", "Ti", "Ti", "Ti", "Ti", "Ti", "Ti", "Ti", "Ti", "Ti", "Ti", "Ti", "Ti", "Ti", "Ti", "Ti", "Ti", "Ti", "Ti", "Ti", "Ti", "Ti", "Ti", "Ti", "Ti", "Ti", "Ti", "Ti"], "cell": [[9.2738, 0.0, 0.0], [0.0, 10.582654, 0.0], [2.086605, -4.938572, 19.524311]], "positions": [[8.251744, -0.005756, 15.142247], [10.423678, 6.151467, 14.967076], [7.684611, 2.975404, 15.783002], [10.357454, -1.497557, 15.512855], [7.975173, 5.764476, 16.520729], [10.247102, 1.243395, 16.407692], [7.949049, -2.018177, 17.190484], [10.15979, 4.110466, 16.950917], [7.920867, 0.82237, 17.967776], [10.285348, -3.67606, 17.691983], [7.877124, 3.714204, 18.561963], [10.222378, -0.84698, 18.383456], [7.957956, -4.108688, 19.299825], [10.235663, 2.072429, 19.089254], [1.184044, 3.66749, 0.447744], [3.459301, 9.813619, 0.278649], [1.184693, 6.592573, 1.155303], [3.568883, 2.067929, 0.977737], [1.12998, 9.376496, 1.91971], [3.492636, 4.954509, 1.554816], [1.296825, 1.624793, 2.650979], [3.456659, 7.745477, 2.368927], [1.156965, 4.508575, 3.126397], [3.409792, 0.035953, 3.119411], [1.055584, 7.247971, 4.026087], [3.796085, 2.850676, 3.703762], [0.909353, -0.415458, 4.648851], [3.134545, 5.704473, 4.421034], [9.203055, 2.540773, 14.042737], [3.192418, -2.690723, 14.464226], [8.721385, 5.263152, 13.558421], [1.960499, 0.822156, 13.708685], [9.490403, -2.459419, 12.844118], [2.082364, 3.789794, 13.126514], [9.10294, 0.364903, 12.166441], [2.14666, 6.472627, 12.141557], [9.139049, 3.340589, 11.376313], [2.353921, -1.251273, 11.789564], [9.112717, 6.072523, 10.562745], [2.144259, 1.661104, 11.030037], [9.238668, -1.675175, 10.136161], [2.236743, 4.450229, 10.153211], [9.147352, 1.241297, 9.38393], [2.13577, 7.337547, 9.438949], [9.226287, 4.029302, 8.532017], [2.258767, -0.405058, 9.025985], [9.024191, 6.925476, 7.779649], [2.242653, 2.36483, 8.160812], [9.225144, -0.800879, 7.432212], [2.287954, 5.284368, 7.379295], [9.273743, 1.93178, 6.446918], [1.879477, 8.11751, 6.744696], [9.456934, 4.881219, 5.824452], [2.565402, 0.386744, 6.120113], [8.190089, 8.390863, 5.106533], [2.161952, 3.067665, 5.421509], [3.634741, 0.0257, 15.13797], [5.824596, 6.17041, 14.902643], [3.005928, 2.886078, 15.841045], [5.694883, -1.499275, 15.534818], [3.347946, 5.698001, 16.454988], [5.629488, 1.284225, 16.408147], [3.30399, -2.030867, 17.197748], [5.533, 4.147909, 16.891594], [3.286748, 0.785756, 17.974997], [5.640032, -3.647028, 17.659788], [3.24604, 3.665689, 18.557449], [5.597563, -0.8353, 18.374166], [3.321143, -4.078614, 19.304984], [5.60448, 2.082398, 19.088001], [5.821603, 3.670904, 0.437616], [8.127162, 9.79499, 0.296012], [5.821524, 6.597516, 1.148258], [8.191088, 2.063901, 0.984218], [5.75999, 9.396688, 1.879481], [8.127493, 4.94648, 1.562844], [5.935098, 1.63463, 2.662913], [8.086112, 7.743055, 2.376467], [5.78931, 4.51384, 3.124713], [8.043828, 0.032552, 3.123166], [5.692359, 7.255695, 4.025142], [8.439966, 2.847196, 3.709646], [5.544961, -0.420249, 4.640137], [7.768445, 5.704274, 4.424832], [4.589097, 2.637506, 14.11216], [7.828394, -2.717205, 14.516833], [4.159464, 5.31585, 13.455374], [6.579336, 0.813359, 13.722087], [4.859846, -2.421204, 12.824132], [6.728615, 3.731841, 13.021928], [4.469445, 0.404701, 12.154072], [6.798048, 6.482922, 12.155048], [4.47566, 3.321172, 11.384797], [6.997488, -1.255245, 11.802104], [4.482476, 6.089044, 10.549057], [6.796399, 1.656387, 11.016642], [4.603553, -1.660923, 10.125022], [6.864796, 4.434638, 10.149243], [4.505759, 1.248532, 9.387788], [6.77706, 7.340259, 9.436796], [4.587113, 4.028344, 8.524504], [6.898401, -0.405063, 9.024473], [4.386346, 6.930319, 7.776192], [6.881564, 2.361503, 8.152907], [4.590159, -0.793005, 7.428232], [6.922904, 5.285433, 7.382893], [4.635483, 1.93453, 6.441626], [6.516552, 8.118085, 6.744139], [4.822921, 4.887035, 5.819924], [7.201707, 0.385003, 6.116823], [3.546364, 8.394609, 5.100974], [6.799939, 3.069503, 5.421207]]}, "relaxed_by_dft_angstrom": {"symbols": ["Ti", "Ti", "Ti", "Ti", "Al", "Ti", "Ti", "Ti", "Ti", "Ti", "Ti", "Ti", "Ti", "Ti", "Ti", "Ti", "Ti", "Ti", "Ti", "Ti", "Ti", "Ti", "Ti", "Ti", "Ti", "Ti", "Ti", "Ti", "Ti", "Ti", "Ti", "Ti", "Ti", "Ti", "Ti", "Ti", "Ti", "Ti", "Ti", "Ti", "Ti", "Ti", "Ti", "Ti", "Ti", "Ti", "Ti", "Ti", "Ti", "Ti", "Ti", "Ti", "Ti", "Ti", "Ti", "Ti", "Ti", "Ti", "Ti", "Ti", "Ti", "Ti", "Ti", "Ti", "Ti", "Ti", "Ti", "Ti", "Ti", "Ti", "Ti", "Ti", "Ti", "Ti", "Ti", "Ti", "Ti", "Ti", "Ti", "Ti", "Ti", "Ti", "Ti", "Ti", "Ti", "Ti", "Ti", "Ti", "Ti", "Ti", "Ti", "Ti", "Ti", "Ti", "Ti", "Ti", "Ti", "Ti", "Ti", "Ti", "Ti", "Ti", "Ti", "Ti", "Ti", "Ti", "Ti", "Ti", "Ti", "Ti", "Ti", "Ti"], "cell": [[9.2738, 0.0, 0.0], [0.0, 10.582654, 0.0], [2.086605, -4.938572, 19.524311]], "positions": [[8.246998, 0.001344, 15.146099], [10.437737, 6.15016, 14.962745], [7.660206, 2.904104, 15.805935], [10.361888, -1.509796, 15.505819], [7.996619, 5.70496, 16.463461], [10.262073, 1.218038, 16.409663], [7.954325, -2.04246, 17.176008], [10.137863, 4.091286, 16.924546], [7.925007, 0.797515, 17.969953], [10.294678, -3.711489, 17.670014], [7.873551, 3.701099, 18.566306], [10.231603, -0.871155, 18.378059], [7.970705, -4.114427, 19.308572], [10.242709, 2.050502, 19.08455], [1.191466, 3.661236, 0.453647], [3.454672, 9.796726, 0.286349], [1.189379, 6.594906, 1.155945], [3.575834, 2.063542, 0.981831], [1.127885, 9.383009, 1.923086], [3.497834, 4.948726, 1.551437], [1.302171, 1.626131, 2.642732], [3.455584, 7.74205, 2.372161], [1.159371, 4.512994, 3.127904], [3.410295, 0.037382, 3.122607], [1.054679, 7.25054, 4.03382], [3.792928, 2.848838, 3.700239], [0.910217, -0.405792, 4.651225], [3.128485, 5.704991, 4.426279], [9.2198, 2.578871, 14.097021], [3.182966, -2.674917, 14.434708], [8.742348, 5.289454, 13.533113], [1.953723, 0.830701, 13.710578], [9.483653, -2.442503, 12.832454], [2.092395, 3.787468, 13.130132], [9.092615, 0.388046, 12.165026], [2.147012, 6.48162, 12.138277], [9.142177, 3.334995, 11.394274], [2.343418, -1.239498, 11.778149], [9.106337, 6.079168, 10.561742], [2.140119, 1.665463, 11.024502], [9.224779, -1.664207, 10.135711], [2.232965, 4.453778, 10.155052], [9.140071, 1.246711, 9.390254], [2.128769, 7.346256, 9.441749], [9.220687, 4.033297, 8.538647], [2.250218, -0.398629, 9.018805], [9.023312, 6.930563, 7.779688], [2.240484, 2.372779, 8.160894], [9.214731, -0.792721, 7.428893], [2.283578, 5.290347, 7.385767], [9.272301, 1.940009, 6.451251], [1.883413, 8.123162, 6.750853], [9.453857, 4.884573, 5.827299], [2.564821, 0.391291, 6.118976], [8.186289, 8.394269, 5.101555], [2.158448, 3.071154, 5.423715], [3.627744, 0.028322, 15.145422], [5.819671, 6.20195, 14.915803], [2.990428, 2.880527, 15.852661], [5.698809, -1.496653, 15.52678], [3.362258, 5.691115, 16.445709], [5.620687, 1.26895, 16.41467], [3.310601, -2.059229, 17.184369], [5.514473, 4.139878, 16.887492], [3.291985, 0.769485, 17.985518], [5.681948, -3.668217, 17.638968], [3.237045, 3.657956, 18.55962], [5.597194, -0.855528, 18.373089], [3.34133, -4.083823, 19.286509], [5.608593, 2.064793, 19.088542], [5.827359, 3.665725, 0.442877], [8.128487, 9.785531, 0.303702], [5.826859, 6.590752, 1.152464], [8.206366, 2.053526, 0.98355], [5.759073, 9.387204, 1.906747], [8.135918, 4.938201, 1.556024], [5.94395, 1.638542, 2.664183], [8.092416, 7.737561, 2.374609], [5.793422, 4.512724, 3.121665], [8.046468, 0.033337, 3.131152], [5.691612, 7.253787, 4.028825], [8.441173, 2.846619, 3.705466], [5.543213, -0.409893, 4.645422], [7.764418, 5.704266, 4.425062], [4.598667, 2.644778, 14.125023], [7.828361, -2.69937, 14.498629], [4.175878, 5.321852, 13.441695], [6.572367, 0.831456, 13.718825], [4.849104, -2.407296, 12.817916], [6.743976, 3.7666, 13.056524], [4.456195, 0.410112, 12.152949], [6.792886, 6.505265, 12.150108], [4.480436, 3.322987, 11.398528], [6.984353, -1.237874, 11.797369], [4.474719, 6.094105, 10.544952], [6.788539, 1.6731, 11.017428], [4.593079, -1.657013, 10.121368], [6.859515, 4.441488, 10.162543], [4.499362, 1.253159, 9.390355], [6.774502, 7.345838, 9.439417], [4.586304, 4.032286, 8.527479], [6.889841, -0.397331, 9.024789], [4.385469, 6.9354, 7.7782], [6.87883, 2.367515, 8.156026], [4.582806, -0.784924, 7.423932], [6.918603, 5.291291, 7.387582], [4.634131, 1.944936, 6.441202], [6.519966, 8.122651, 6.749926], [4.819398, 4.891195, 5.820639], [7.20116, 0.389626, 6.116174], [3.546669, 8.396529, 5.098744], [6.79782, 3.072247, 5.421924]]}}, {"cell": "Σ13(31-40) tilt boundary with one Al", "site": "in place of one Ti, 0.1 Å from site 9, 12 neighbours at 2.71–3.17 Å and the next at 4.00", "energy_from_the_grain_eV": 0.051, "k_mesh": [4, 3, 2], "energy_eV": -278515.8960668792, "stress_GPa": [[-3.1992, 0.0575, -0.2091], [0.0575, -0.3431, 0.0902], [-0.2091, 0.0902, -0.4627]], "total_site_moment_bohr_magnetons": 0.0, "start_made_by": "relaxation in the learned potential PET-MAD", "start_angstrom": {"symbols": ["Ti", "Ti", "Ti", "Ti", "Ti", "Ti", "Ti", "Ti", "Ti", "Ti", "Ti", "Ti", "Ti", "Ti", "Ti", "Ti", "Ti", "Ti", "Ti", "Ti", "Ti", "Ti", "Ti", "Ti", "Ti", "Ti", "Ti", "Ti", "Ti", "Ti", "Ti", "Ti", "Ti", "Ti", "Ti", "Al", "Ti", "Ti", "Ti", "Ti", "Ti", "Ti", "Ti", "Ti", "Ti", "Ti", "Ti", "Ti", "Ti", "Ti", "Ti", "Ti", "Ti", "Ti", "Ti", "Ti", "Ti", "Ti", "Ti", "Ti", "Ti", "Ti", "Ti", "Ti", "Ti", "Ti", "Ti", "Ti", "Ti", "Ti", "Ti", "Ti", "Ti", "Ti", "Ti", "Ti", "Ti", "Ti", "Ti", "Ti", "Ti", "Ti", "Ti", "Ti", "Ti", "Ti", "Ti", "Ti", "Ti", "Ti", "Ti", "Ti", "Ti", "Ti", "Ti", "Ti", "Ti", "Ti", "Ti", "Ti", "Ti", "Ti", "Ti", "Ti", "Ti", "Ti", "Ti", "Ti", "Ti", "Ti", "Ti", "Ti"], "cell": [[9.2738, 0.0, 0.0], [0.0, 10.582654, 0.0], [2.086605, -4.938572, 19.524311]], "positions": [[8.278818, -0.015026, 15.112849], [10.483492, 6.130999, 14.912195], [7.62451, 2.840883, 15.844846], [10.35099, -1.560865, 15.526446], [8.011305, 5.663895, 16.427165], [10.252591, 1.183917, 16.411042], [7.950756, -2.04324, 17.191134], [10.110485, 4.072043, 16.87973], [7.91648, 0.761642, 17.98565], [10.290676, -3.691148, 17.6506], [7.8371, 3.662504, 18.557317], [10.227722, -0.885852, 18.398269], [7.953729, -4.085626, 19.300475], [10.216813, 2.043656, 19.082891], [1.180191, 3.671291, 0.472489], [3.447799, 9.791365, 0.248243], [1.171337, 6.599218, 1.156854], [3.55951, 2.045224, 0.992256], [1.108725, 9.406201, 1.88986], [3.483064, 4.944865, 1.57036], [1.298373, 1.654351, 2.672054], [3.443185, 7.752456, 2.365155], [1.144286, 4.539038, 3.146569], [3.395564, 0.036804, 3.114996], [1.05133, 7.286671, 4.025793], [3.787524, 2.86226, 3.715116], [0.896929, -0.386423, 4.640622], [3.120487, 5.728812, 4.44157], [9.272203, 2.632592, 14.124846], [3.22012, -2.738343, 14.465991], [8.872046, 5.296801, 13.400087], [1.940439, 0.791577, 13.715865], [9.45685, -2.369449, 12.792556], [2.148497, 3.777483, 13.065212], [9.098111, 0.425265, 12.144044], [2.155828, 6.473027, 12.206276], [9.125464, 3.300069, 11.38577], [2.345106, -1.304759, 11.758126], [9.144634, 6.144406, 10.583208], [2.160724, 1.674093, 11.029197], [9.197707, -1.586288, 10.097045], [2.243323, 4.44051, 10.233808], [9.150515, 1.293132, 9.360523], [2.14089, 7.409177, 9.507268], [9.240159, 4.0832, 8.555709], [2.263034, -0.384186, 9.044196], [9.025304, 6.973382, 7.803532], [2.247444, 2.413019, 8.164654], [9.247229, -0.749479, 7.400426], [2.281945, 5.327018, 7.449214], [9.26451, 1.986027, 6.446699], [1.883752, 8.140279, 6.760344], [9.467917, 4.931357, 5.846905], [2.55251, 0.419341, 6.119262], [8.182552, 8.411786, 5.106351], [2.162067, 3.111062, 5.438547], [3.629351, -0.038862, 15.118666], [5.861693, 6.10442, 14.91533], [2.97172, 2.854837, 15.820953], [5.703263, -1.571897, 15.509904], [3.36495, 5.672378, 16.434084], [5.622727, 1.162633, 16.409922], [3.318224, -2.048277, 17.188446], [5.463279, 4.049039, 16.866097], [3.279156, 0.771432, 17.981329], [5.657121, -3.702913, 17.656398], [3.202486, 3.656714, 18.554491], [5.588442, -0.890946, 18.397107], [3.316233, -4.082856, 19.299823], [5.583287, 2.037719, 19.081521], [5.816206, 3.668467, 0.469426], [8.086212, 9.792535, 0.250448], [5.808399, 6.597093, 1.160688], [8.196586, 2.049745, 0.992727], [5.743473, 9.405414, 1.89031], [8.118793, 4.946671, 1.567932], [5.932806, 1.650413, 2.674527], [8.078408, 7.756231, 2.365543], [5.779155, 4.535048, 3.14639], [8.033804, 0.039341, 3.109311], [5.686173, 7.2766, 4.033195], [8.42422, 2.864164, 3.707868], [5.536624, -0.398623, 4.640035], [7.766951, 5.73067, 4.42975], [4.598917, 2.575381, 14.109507], [7.859511, -2.715793, 14.463873], [4.253369, 5.240176, 13.459634], [6.573687, 0.790187, 13.708708], [4.839009, -2.446734, 12.77163], [6.778389, 3.729582, 13.12324], [4.442827, 0.372369, 12.152783], [6.807036, 6.46838, 12.143567], [4.544245, 3.280975, 11.398049], [6.988978, -1.250478, 11.786757], [4.461217, 6.08776, 10.619518], [6.793555, 1.615719, 11.001611], [4.628186, -1.606915, 10.09429], [6.885136, 4.46896, 10.174093], [4.507707, 1.27386, 9.369579], [6.762142, 7.326141, 9.452611], [4.589256, 4.073585, 8.560207], [6.895616, -0.371751, 8.957809], [4.376619, 6.958115, 7.817879], [6.879116, 2.418291, 8.163897], [4.566457, -0.773178, 7.412442], [6.931692, 5.310718, 7.387017], [4.636251, 1.958393, 6.448797], [6.513863, 8.139864, 6.75947], [4.803411, 4.91093, 5.85241], [7.202803, 0.419966, 6.104567], [3.546313, 8.410488, 5.108163], [6.78878, 3.10029, 5.4247]]}, "relaxed_by_dft_angstrom": {"symbols": ["Ti", "Ti", "Ti", "Ti", "Ti", "Ti", "Ti", "Ti", "Ti", "Ti", "Ti", "Ti", "Ti", "Ti", "Ti", "Ti", "Ti", "Ti", "Ti", "Ti", "Ti", "Ti", "Ti", "Ti", "Ti", "Ti", "Ti", "Ti", "Ti", "Ti", "Ti", "Ti", "Ti", "Ti", "Ti", "Al", "Ti", "Ti", "Ti", "Ti", "Ti", "Ti", "Ti", "Ti", "Ti", "Ti", "Ti", "Ti", "Ti", "Ti", "Ti", "Ti", "Ti", "Ti", "Ti", "Ti", "Ti", "Ti", "Ti", "Ti", "Ti", "Ti", "Ti", "Ti", "Ti", "Ti", "Ti", "Ti", "Ti", "Ti", "Ti", "Ti", "Ti", "Ti", "Ti", "Ti", "Ti", "Ti", "Ti", "Ti", "Ti", "Ti", "Ti", "Ti", "Ti", "Ti", "Ti", "Ti", "Ti", "Ti", "Ti", "Ti", "Ti", "Ti", "Ti", "Ti", "Ti", "Ti", "Ti", "Ti", "Ti", "Ti", "Ti", "Ti", "Ti", "Ti", "Ti", "Ti", "Ti", "Ti", "Ti", "Ti"], "cell": [[9.2738, 0.0, 0.0], [0.0, 10.582654, 0.0], [2.086605, -4.938572, 19.524311]], "positions": [[8.271669, -0.006414, 15.128793], [10.5035, 6.123459, 14.87934], [7.636115, 2.844624, 15.851835], [10.340749, -1.572456, 15.525667], [8.012681, 5.665366, 16.437044], [10.265889, 1.179556, 16.408616], [7.941675, -2.048137, 17.181336], [10.117923, 4.067215, 16.881155], [7.924999, 0.760854, 17.986982], [10.290741, -3.685521, 17.651127], [7.841633, 3.659664, 18.557825], [10.23004, -0.891819, 18.385154], [7.955896, -4.085738, 19.298603], [10.221299, 2.046013, 19.087299], [1.182166, 3.666438, 0.463145], [3.450736, 9.792205, 0.248009], [1.174435, 6.596087, 1.16093], [3.558508, 2.045084, 0.985401], [1.114276, 9.40346, 1.889992], [3.481476, 4.936406, 1.564119], [1.298316, 1.652051, 2.663603], [3.445909, 7.748318, 2.363224], [1.141438, 4.534019, 3.145252], [3.399026, 0.035478, 3.115274], [1.057454, 7.289981, 4.035319], [3.787451, 2.862162, 3.717503], [0.896168, -0.382811, 4.641965], [3.126377, 5.727655, 4.426944], [9.286753, 2.631227, 14.126266], [3.216323, -2.751498, 14.439019], [8.86173, 5.293343, 13.432979], [1.932989, 0.793023, 13.7106], [9.419969, -2.375495, 12.775196], [2.153087, 3.802273, 13.061811], [9.074468, 0.42178, 12.149501], [2.166995, 6.48569, 12.216552], [9.12067, 3.301537, 11.387538], [2.327958, -1.285271, 11.762807], [9.148848, 6.150823, 10.613987], [2.149654, 1.65732, 11.033995], [9.191221, -1.574061, 10.086872], [2.250132, 4.44193, 10.235699], [9.139515, 1.283697, 9.363883], [2.131468, 7.400369, 9.509604], [9.229035, 4.095613, 8.563672], [2.254557, -0.371399, 9.016337], [9.032291, 6.976158, 7.799631], [2.242984, 2.416435, 8.17294], [9.226036, -0.747987, 7.397997], [2.289392, 5.330206, 7.448638], [9.268922, 1.998504, 6.450991], [1.902345, 8.145745, 6.773006], [9.472934, 4.93051, 5.848595], [2.553029, 0.423386, 6.123038], [8.182815, 8.407892, 5.105856], [2.166654, 3.11056, 5.443878], [3.614557, -0.035423, 15.121214], [5.869345, 6.100666, 14.939876], [2.972106, 2.847561, 15.817756], [5.705437, -1.57064, 15.487076], [3.359695, 5.675796, 16.43722], [5.626811, 1.165841, 16.412167], [3.327088, -2.044241, 17.180415], [5.465218, 4.045702, 16.859149], [3.284108, 0.766357, 17.987843], [5.657019, -3.707499, 17.658915], [3.21136, 3.657094, 18.552568], [5.592548, -0.886758, 18.385561], [3.311617, -4.083682, 19.293543], [5.587643, 2.034339, 19.082918], [5.816706, 3.664114, 0.464726], [8.090092, 9.790769, 0.247522], [5.810242, 6.592251, 1.164613], [8.197933, 2.048868, 0.988668], [5.748463, 9.400063, 1.893782], [8.11946, 4.940473, 1.557806], [5.934174, 1.651269, 2.665393], [8.08168, 7.751114, 2.365048], [5.779409, 4.534704, 3.144273], [8.037207, 0.036129, 3.106679], [5.692058, 7.282428, 4.043052], [8.42084, 2.859849, 3.709789], [5.53714, -0.385553, 4.643268], [7.775734, 5.726779, 4.417952], [4.591678, 2.561203, 14.115108], [7.862403, -2.687128, 14.458582], [4.272214, 5.2409, 13.455117], [6.569138, 0.7876, 13.707106], [4.815793, -2.451676, 12.770042], [6.788774, 3.713138, 13.144487], [4.436927, 0.372415, 12.147075], [6.80438, 6.460949, 12.151148], [4.546008, 3.272736, 11.404461], [6.959353, -1.245432, 11.767868], [4.459448, 6.082424, 10.623665], [6.790227, 1.626649, 11.003666], [4.605176, -1.622911, 10.078202], [6.883752, 4.477668, 10.182374], [4.504653, 1.267029, 9.370244], [6.771256, 7.327878, 9.473023], [4.595403, 4.063654, 8.54847], [6.883979, -0.378213, 8.97448], [4.389894, 6.954272, 7.833942], [6.886139, 2.412734, 8.170181], [4.568451, -0.763471, 7.40175], [6.93451, 5.321209, 7.372068], [4.635895, 1.969348, 6.458961], [6.529731, 8.149046, 6.779666], [4.799695, 4.918413, 5.851642], [7.204103, 0.427449, 6.101293], [3.546512, 8.409984, 5.103891], [6.785973, 3.102738, 5.427595]]}}, {"cell": "clean (10-11) twin boundary", "k_mesh": [4, 6, 1], "energy_eV": -210366.14538684112, "stress_GPa": [[1.9174, 0.0083, -0.1148], [0.0083, -0.379, 0.297], [-0.1148, 0.297, -0.4918]], "total_site_moment_bohr_magnetons": 0.0, "start_made_by": "relaxation in the learned potential PET-MAD", "start_angstrom": {"symbols": ["Ti", "Ti", "Ti", "Ti", "Ti", "Ti", "Ti", "Ti", "Ti", "Ti", "Ti", "Ti", "Ti", "Ti", "Ti", "Ti", "Ti", "Ti", "Ti", "Ti", "Ti", "Ti", "Ti", "Ti", "Ti", "Ti", "Ti", "Ti", "Ti", "Ti", "Ti", "Ti", "Ti", "Ti", "Ti", "Ti", "Ti", "Ti", "Ti", "Ti", "Ti", "Ti", "Ti", "Ti", "Ti", "Ti", "Ti", "Ti", "Ti", "Ti", "Ti", "Ti", "Ti", "Ti", "Ti", "Ti", "Ti", "Ti", "Ti", "Ti", "Ti", "Ti", "Ti", "Ti", "Ti", "Ti", "Ti", "Ti", "Ti", "Ti", "Ti", "Ti", "Ti", "Ti", "Ti", "Ti", "Ti", "Ti", "Ti", "Ti", "Ti", "Ti", "Ti", "Ti"], "cell": [[8.8053, -0.0, 0.0], [-1.46755, 5.287906, 0.0], [-0.073378, 0.969449, 31.313173]], "positions": [[3.486124, 5.436102, 23.640529], [3.490704, 1.723911, 25.576501], [2.013436, 4.234139, 25.853377], [0.542851, 2.951038, 27.968863], [3.483304, 5.728514, 27.950425], [2.016021, 4.259084, 30.094539], [0.551189, 1.717879, 30.318815], [3.560421, 4.540173, 1.024664], [2.095589, 1.998968, 1.24894], [0.628306, 0.529538, 3.393053], [3.568759, 3.307015, 3.374616], [2.098174, 2.023913, 5.490102], [3.556006, 4.534141, 5.766978], [0.625486, 0.82195, 7.702949], [2.029194, 2.969499, 23.308551], [0.556047, 1.35005, 21.420337], [3.504996, 4.187497, 21.060325], [2.030999, 2.549173, 19.199311], [2.048123, 5.394744, 18.825165], [3.50841, 3.748591, 16.974285], [2.059592, 1.309107, 16.595718], [2.052018, 4.948945, 14.74776], [0.6032, 2.509461, 14.369194], [2.063487, 0.863308, 12.518314], [2.080611, 3.708879, 12.144168], [0.606614, 2.070555, 10.283154], [3.555563, 4.908002, 9.923141], [2.082416, 3.288553, 8.034928], [6.421224, 5.436102, 23.640529], [6.425804, 1.723911, 25.576501], [4.948536, 4.234139, 25.853377], [3.477951, 2.951038, 27.968863], [6.418404, 5.728514, 27.950425], [4.951121, 4.259084, 30.094539], [3.486289, 1.717879, 30.318815], [6.495521, 4.540173, 1.024664], [5.030689, 1.998968, 1.24894], [3.563406, 0.529538, 3.393053], [6.503859, 3.307015, 3.374616], [5.033274, 2.023913, 5.490102], [6.491106, 4.534141, 5.766978], [3.560586, 0.82195, 7.702949], [4.964294, 2.969499, 23.308551], [3.491147, 1.35005, 21.420337], [6.440096, 4.187497, 21.060325], [4.966099, 2.549173, 19.199311], [4.983223, 5.394744, 18.825165], [6.44351, 3.748591, 16.974285], [4.994692, 1.309107, 16.595718], [4.987118, 4.948945, 14.74776], [3.5383, 2.509461, 14.369194], [4.998587, 0.863308, 12.518314], [5.015711, 3.708879, 12.144168], [3.541714, 2.070555, 10.283154], [6.490663, 4.908002, 9.923141], [5.017516, 3.288553, 8.034928], [0.551024, 5.436102, 23.640529], [0.555604, 1.723911, 25.576501], [-0.921664, 4.234139, 25.853377], [6.413051, 2.951038, 27.968863], [0.548204, 5.728514, 27.950425], [-0.919079, 4.259084, 30.094539], [6.421389, 1.717879, 30.318815], [0.625321, 4.540173, 1.024664], [7.965789, 1.998968, 1.24894], [6.498506, 0.529538, 3.393053], [0.633659, 3.307015, 3.374616], [7.968374, 2.023913, 5.490102], [0.620906, 4.534141, 5.766978], [6.495686, 0.82195, 7.702949], [7.899394, 2.969499, 23.308551], [6.426247, 1.35005, 21.420337], [0.569896, 4.187497, 21.060325], [7.901199, 2.549173, 19.199311], [-0.886977, 5.394744, 18.825165], [0.57331, 3.748591, 16.974285], [7.929792, 1.309107, 16.595718], [-0.883082, 4.948945, 14.74776], [6.4734, 2.509461, 14.369194], [7.933687, 0.863308, 12.518314], [-0.854489, 3.708879, 12.144168], [6.476814, 2.070555, 10.283154], [0.620463, 4.908002, 9.923141], [-0.852684, 3.288553, 8.034928]]}, "relaxed_by_dft_angstrom": {"symbols": ["Ti", "Ti", "Ti", "Ti", "Ti", "Ti", "Ti", "Ti", "Ti", "Ti", "Ti", "Ti", "Ti", "Ti", "Ti", "Ti", "Ti", "Ti", "Ti", "Ti", "Ti", "Ti", "Ti", "Ti", "Ti", "Ti", "Ti", "Ti", "Ti", "Ti", "Ti", "Ti", "Ti", "Ti", "Ti", "Ti", "Ti", "Ti", "Ti", "Ti", "Ti", "Ti", "Ti", "Ti", "Ti", "Ti", "Ti", "Ti", "Ti", "Ti", "Ti", "Ti", "Ti", "Ti", "Ti", "Ti", "Ti", "Ti", "Ti", "Ti", "Ti", "Ti", "Ti", "Ti", "Ti", "Ti", "Ti", "Ti", "Ti", "Ti", "Ti", "Ti", "Ti", "Ti", "Ti", "Ti", "Ti", "Ti", "Ti", "Ti", "Ti", "Ti", "Ti", "Ti"], "cell": [[8.8053, 0.0, 0.0], [-1.46755, 5.287906, 0.0], [-0.073378, 0.969449, 31.313173]], "positions": [[3.495286, 5.414456, 23.63594], [3.494652, 1.707471, 25.536297], [2.023453, 4.215751, 25.852533], [0.554068, 2.956346, 27.962268], [3.489871, 5.748814, 27.931642], [2.02027, 4.261156, 30.074581], [0.552258, 1.728696, 30.354635], [3.559352, 4.529356, 0.988843], [2.09134, 1.996896, 1.268897], [0.621739, 0.509238, 3.411836], [3.557542, 3.301706, 3.381211], [2.088157, 2.042301, 5.490946], [3.552058, 4.550581, 5.807181], [0.616324, 0.843596, 7.707539], [2.031868, 2.946477, 23.2965], [0.565775, 1.336462, 21.414758], [3.506016, 4.17412, 21.056302], [2.039961, 2.541914, 19.194436], [2.046486, 5.387071, 18.822816], [3.515363, 3.746804, 16.9704], [2.055124, 1.305577, 16.597514], [2.056486, 4.952475, 14.745965], [0.596247, 2.511248, 14.373079], [2.065124, 0.870981, 12.520663], [2.071649, 3.716138, 12.149042], [0.605594, 2.083932, 10.287177], [3.545835, 4.92159, 9.92872], [2.079742, 3.311575, 8.046978], [6.430386, 5.414456, 23.63594], [6.429752, 1.707471, 25.536297], [4.958553, 4.215751, 25.852533], [3.489168, 2.956346, 27.962268], [6.424971, 5.748814, 27.931642], [4.95537, 4.261156, 30.074581], [3.487358, 1.728696, 30.354635], [6.494452, 4.529356, 0.988843], [5.02644, 1.996896, 1.268897], [3.556839, 0.509238, 3.411836], [6.492642, 3.301706, 3.381211], [5.023257, 2.042301, 5.490946], [6.487158, 4.550581, 5.807181], [3.551424, 0.843596, 7.707539], [4.966968, 2.946477, 23.2965], [3.500875, 1.336462, 21.414758], [6.441116, 4.17412, 21.056302], [4.975061, 2.541914, 19.194436], [4.981586, 5.387071, 18.822816], [6.450463, 3.746804, 16.9704], [4.990224, 1.305577, 16.597514], [4.991586, 4.952475, 14.745965], [3.531347, 2.511248, 14.373079], [5.000224, 0.870981, 12.520663], [5.006749, 3.716138, 12.149042], [3.540694, 2.083932, 10.287177], [6.480935, 4.92159, 9.92872], [5.014842, 3.311575, 8.046978], [0.560186, 5.414456, 23.63594], [0.559552, 1.707471, 25.536297], [-0.911647, 4.215751, 25.852533], [6.424268, 2.956346, 27.962268], [0.554771, 5.748814, 27.931642], [-0.91483, 4.261156, 30.074581], [6.422458, 1.728696, 30.354635], [0.624252, 4.529356, 0.988843], [7.96154, 1.996896, 1.268897], [6.491939, 0.509238, 3.411836], [0.622442, 3.301706, 3.381211], [7.958357, 2.042301, 5.490946], [0.616958, 4.550581, 5.807181], [6.486524, 0.843596, 7.707539], [7.902068, 2.946477, 23.2965], [6.435975, 1.336462, 21.414758], [0.570916, 4.17412, 21.056302], [7.910161, 2.541914, 19.194436], [-0.888614, 5.387071, 18.822816], [0.580263, 3.746804, 16.9704], [7.925324, 1.305577, 16.597514], [-0.878614, 4.952475, 14.745965], [6.466447, 2.511248, 14.373079], [7.935324, 0.870981, 12.520663], [-0.863451, 3.716138, 12.149042], [6.475794, 2.083932, 10.287177], [0.610735, 4.92159, 9.92872], [-0.855358, 3.311575, 8.046978]]}}, {"cell": "(10-11) twin boundary with one Al", "site": "in place of one Ti, 0.0 Å from site 6, with like sites only 2.94 Å apart, 12 neighbours at 2.81–2.92 Å and the next at 4.11", "energy_from_the_grain_eV": -0.074, "k_mesh": [4, 6, 1], "energy_eV": -208403.2593230142, "stress_GPa": [[2.0305, -0.0005, -0.1118], [-0.0005, -0.1237, 0.3036], [-0.1118, 0.3036, -0.2545]], "total_site_moment_bohr_magnetons": 0.0, "start_made_by": "relaxation in the learned potential PET-MAD", "start_angstrom": {"symbols": ["Ti", "Ti", "Ti", "Ti", "Ti", "Ti", "Ti", "Ti", "Ti", "Ti", "Ti", "Ti", "Ti", "Ti", "Ti", "Ti", "Ti", "Ti", "Ti", "Ti", "Ti", "Ti", "Ti", "Ti", "Ti", "Ti", "Ti", "Ti", "Ti", "Ti", "Ti", "Ti", "Ti", "Ti", "Ti", "Ti", "Ti", "Ti", "Ti", "Ti", "Ti", "Ti", "Ti", "Ti", "Ti", "Ti", "Ti", "Ti", "Ti", "Ti", "Ti", "Ti", "Ti", "Ti", "Ti", "Ti", "Ti", "Ti", "Ti", "Ti", "Ti", "Ti", "Ti", "Ti", "Ti", "Ti", "Ti", "Al", "Ti", "Ti", "Ti", "Ti", "Ti", "Ti", "Ti", "Ti", "Ti", "Ti", "Ti", "Ti", "Ti", "Ti", "Ti", "Ti"], "cell": [[8.8053, 0.0, 0.0], [-1.46755, 5.287906, 0.0], [-0.073378, 0.969449, 31.313173]], "positions": [[3.49705, 5.422425, 23.641317], [3.496973, 1.709044, 25.553344], [2.025575, 4.218518, 25.861238], [0.556051, 2.95899, 27.97319], [3.493364, 5.74632, 27.952122], [2.021692, 4.255375, 30.10395], [0.555327, 1.727495, 30.369961], [3.564996, 4.509704, 1.028644], [2.086555, 1.986876, 1.31833], [0.59245, 0.49266, 3.462522], [3.553815, 3.268171, 3.420656], [2.066517, 1.986492, 5.514134], [3.528725, 4.47649, 5.852848], [0.631613, 0.840917, 7.638875], [2.03564, 2.951616, 23.304844], [0.568729, 1.346764, 21.417214], [3.507989, 4.182397, 21.059038], [2.042484, 2.554239, 19.189604], [2.049031, 5.3979, 18.819364], [3.518636, 3.760137, 16.961994], [2.056986, 1.319071, 16.58902], [2.058164, 4.96592, 14.73646], [0.597524, 2.526204, 14.360096], [2.065564, 0.8826, 12.510843], [2.072353, 3.734457, 12.129756], [0.603719, 2.091717, 10.268123], [3.562459, 4.948309, 9.933753], [2.109075, 3.309196, 8.093983], [6.431862, 5.421317, 23.641819], [6.432246, 1.709126, 25.548481], [4.959738, 4.218738, 25.861317], [3.487874, 2.957716, 27.983072], [6.426487, 5.748332, 27.949757], [4.959036, 4.250539, 30.104335], [3.490892, 1.727284, 30.383886], [6.495855, 4.526905, 1.012341], [5.030862, 1.976044, 1.315885], [3.561593, 0.468119, 3.457392], [6.513391, 3.302206, 3.392951], [5.045079, 2.005731, 5.514579], [6.517338, 4.519916, 5.808885], [3.561114, 0.851302, 7.695913], [4.968253, 2.951943, 23.303736], [3.503014, 1.346445, 21.41395], [6.443273, 4.183013, 21.059718], [4.97775, 2.553883, 19.190043], [4.983429, 5.398114, 18.821186], [6.45431, 3.759933, 16.964306], [4.992779, 1.31868, 16.588476], [4.999229, 4.966421, 14.736206], [3.533532, 2.527746, 14.357911], [5.011678, 0.884587, 12.521333], [5.017525, 3.733662, 12.133995], [3.547477, 2.082831, 10.303914], [6.491397, 4.953478, 9.880153], [5.007042, 3.321322, 8.073089], [0.563382, 5.421134, 23.641978], [0.561274, 1.710539, 25.546292], [-0.909696, 4.22, 25.8646], [6.419303, 2.955796, 27.975587], [0.562454, 5.749935, 27.950167], [-0.913916, 4.257853, 30.078483], [6.420313, 1.719626, 30.374739], [0.619188, 4.518949, 1.010514], [7.961823, 1.996965, 1.269434], [6.519676, 0.474112, 3.477545], [0.588805, 3.301861, 3.394405], [7.951038, 2.034512, 5.467666], [0.63426, 4.46736, 5.868757], [6.469475, 0.859881, 7.648194], [7.903723, 2.95241, 23.304715], [6.438091, 1.3464, 21.415701], [0.573724, 4.182732, 21.060009], [7.913356, 2.553802, 19.19289], [-0.885452, 5.39776, 18.82328], [0.581711, 3.760777, 16.961985], [7.929255, 1.317854, 16.595066], [-0.87862, 4.96809, 14.732773], [6.474478, 2.525004, 14.365776], [7.935876, 0.885734, 12.495727], [-0.861299, 3.733597, 12.128953], [6.485845, 2.104126, 10.258911], [0.59625, 4.934175, 9.900388], [-0.862944, 3.317525, 8.019588]]}, "relaxed_by_dft_angstrom": {"symbols": ["Ti", "Ti", "Ti", "Ti", "Ti", "Ti", "Ti", "Ti", "Ti", "Ti", "Ti", "Ti", "Ti", "Ti", "Ti", "Ti", "Ti", "Ti", "Ti", "Ti", "Ti", "Ti", "Ti", "Ti", "Ti", "Ti", "Ti", "Ti", "Ti", "Ti", "Ti", "Ti", "Ti", "Ti", "Ti", "Ti", "Ti", "Ti", "Ti", "Ti", "Ti", "Ti", "Ti", "Ti", "Ti", "Ti", "Ti", "Ti", "Ti", "Ti", "Ti", "Ti", "Ti", "Ti", "Ti", "Ti", "Ti", "Ti", "Ti", "Ti", "Ti", "Ti", "Ti", "Ti", "Ti", "Ti", "Ti", "Al", "Ti", "Ti", "Ti", "Ti", "Ti", "Ti", "Ti", "Ti", "Ti", "Ti", "Ti", "Ti", "Ti", "Ti", "Ti", "Ti"], "cell": [[8.8053, 0.0, 0.0], [-1.46755, 5.287906, 0.0], [-0.073378, 0.969449, 31.313173]], "positions": [[3.498275, 5.414256, 23.641527], [3.499643, 1.70579, 25.545078], [2.027483, 4.211275, 25.861772], [0.561288, 2.951714, 27.975291], [3.490448, 5.744322, 27.944217], [2.017928, 4.263282, 30.100574], [0.551856, 1.731822, 30.366185], [3.565732, 4.529923, 1.009556], [2.092987, 2.015319, 1.298831], [0.5899, 0.516418, 3.422233], [3.560472, 3.293798, 3.410512], [2.062523, 1.976015, 5.510795], [3.529118, 4.476348, 5.837127], [0.62308, 0.827731, 7.660231], [2.037334, 2.944508, 23.302965], [0.569913, 1.338855, 21.419322], [3.511396, 4.17737, 21.059832], [2.044128, 2.551043, 19.195617], [2.051434, 5.395268, 18.825136], [3.520004, 3.759924, 16.967346], [2.059831, 1.319756, 16.597895], [2.056847, 4.969897, 14.740089], [0.597858, 2.528644, 14.369686], [2.062118, 0.889436, 12.508924], [2.070199, 3.741329, 12.13306], [0.602715, 2.093831, 10.278885], [3.545877, 4.940984, 9.936969], [2.10679, 3.297847, 8.080073], [6.434589, 5.412804, 23.643474], [6.43149, 1.70764, 25.541193], [4.960046, 4.213624, 25.861758], [3.492057, 2.954422, 27.975701], [6.424083, 5.746758, 27.935786], [4.961144, 4.258242, 30.095788], [3.485876, 1.730902, 30.366585], [6.49503, 4.534384, 1.001084], [5.023147, 2.001774, 1.29499], [3.562817, 0.489891, 3.442212], [6.511085, 3.304903, 3.399498], [5.057569, 2.00509, 5.522094], [6.508487, 4.514768, 5.788246], [3.558956, 0.838365, 7.709794], [4.970645, 2.945952, 23.302381], [3.505126, 1.33932, 21.417231], [6.446346, 4.177113, 21.060112], [4.979303, 2.550343, 19.194053], [4.986432, 5.395935, 18.824965], [6.455596, 3.75926, 16.971639], [4.99343, 1.319067, 16.593841], [4.997452, 4.968697, 14.743832], [3.531078, 2.529209, 14.36645], [5.009776, 0.88923, 12.52609], [5.008085, 3.734474, 12.139012], [3.537391, 2.088594, 10.301368], [6.491276, 4.938868, 9.919475], [5.002198, 3.313623, 8.087227], [0.564866, 5.413299, 23.643862], [0.56414, 1.704938, 25.544209], [-0.907687, 4.210738, 25.866407], [6.425323, 2.954615, 27.97293], [0.561421, 5.744086, 27.939352], [-0.91284, 4.270416, 30.07599], [6.424687, 1.728102, 30.358574], [0.622676, 4.540556, 1.011456], [7.962929, 2.009766, 1.244887], [6.514147, 0.502416, 3.444793], [0.597336, 3.310829, 3.39887], [7.952425, 2.015311, 5.471814], [0.635951, 4.453564, 5.862585], [6.477138, 0.839531, 7.676067], [7.907439, 2.944987, 23.304465], [6.440704, 1.339048, 21.418447], [0.576298, 4.176749, 21.061515], [7.915922, 2.550591, 19.196309], [-0.88295, 5.395208, 18.826418], [0.584751, 3.761274, 16.968507], [7.929575, 1.319058, 16.598964], [-0.873205, 4.971267, 14.744346], [6.47145, 2.530461, 14.372551], [7.934589, 0.88591, 12.520047], [-0.861183, 3.734389, 12.145746], [6.481154, 2.103634, 10.281723], [0.598787, 4.928675, 9.90425], [-0.879044, 3.294471, 8.027287]]}}, {"cell": "(10-11) twin boundary with one Al", "site": "in place of one Ti, 0.0 Å from site 8, with like sites only 2.86 Å apart, 12 neighbours at 2.84–2.91 Å and the next at 4.14", "energy_from_the_grain_eV": -0.013, "k_mesh": [4, 6, 1], "energy_eV": -208403.19864331378, "stress_GPa": [[2.0743, -0.002, -0.1162], [-0.002, -0.1854, 0.2424], [-0.1162, 0.2424, -0.2543]], "total_site_moment_bohr_magnetons": 0.0, "start_made_by": "relaxation in the learned potential PET-MAD", "start_angstrom": {"symbols": ["Ti", "Ti", "Ti", "Ti", "Ti", "Ti", "Ti", "Ti", "Ti", "Ti", "Ti", "Ti", "Ti", "Ti", "Ti", "Ti", "Ti", "Ti", "Ti", "Ti", "Ti", "Ti", "Ti", "Ti", "Ti", "Ti", "Ti", "Ti", "Ti", "Ti", "Ti", "Ti", "Ti", "Ti", "Ti", "Ti", "Ti", "Ti", "Ti", "Ti", "Ti", "Ti", "Ti", "Ti", "Ti", "Ti", "Ti", "Ti", "Ti", "Ti", "Ti", "Ti", "Ti", "Ti", "Ti", "Ti", "Ti", "Ti", "Ti", "Ti", "Ti", "Ti", "Ti", "Ti", "Ti", "Ti", "Ti", "Ti", "Ti", "Ti", "Ti", "Al", "Ti", "Ti", "Ti", "Ti", "Ti", "Ti", "Ti", "Ti", "Ti", "Ti", "Ti", "Ti"], "cell": [[8.8053, 0.0, 0.0], [-1.46755, 5.287906, 0.0], [-0.073378, 0.969449, 31.313173]], "positions": [[3.545066, 5.407389, 23.633036], [3.499628, 1.712942, 25.50736], [2.027617, 4.226171, 25.827382], [0.556339, 2.957198, 27.94234], [3.500031, 5.74526, 27.928611], [2.028311, 4.25404, 30.066606], [0.559013, 1.727209, 30.344898], [3.564509, 4.524136, 0.990545], [2.095865, 1.991988, 1.267655], [0.629323, 0.502881, 3.416297], [3.556811, 3.294812, 3.386187], [2.09089, 2.035556, 5.501003], [3.553741, 4.543913, 5.814041], [0.617825, 0.838521, 7.719847], [2.031434, 2.97345, 23.27034], [0.545445, 1.369804, 21.391155], [3.500985, 4.236424, 21.036399], [2.034433, 2.545509, 19.219613], [2.02144, 5.387209, 18.792578], [3.532923, 3.747821, 16.999139], [2.049973, 1.315524, 16.597137], [2.056211, 4.946924, 14.772266], [0.587802, 2.507828, 14.382058], [2.064894, 0.865069, 12.542448], [2.072335, 3.713002, 12.166864], [0.604497, 2.079557, 10.304409], [3.547149, 4.916247, 9.945927], [2.081042, 3.30603, 8.060047], [6.395923, 5.406286, 23.615536], [6.436556, 1.71076, 25.571391], [4.96976, 4.225366, 25.829467], [3.495014, 2.953827, 27.949194], [6.436809, 5.751747, 27.937085], [4.960734, 4.259587, 30.072991], [3.49614, 1.724597, 30.348018], [6.502277, 4.523908, 0.988769], [5.030058, 1.992013, 1.271274], [3.562276, 0.502425, 3.415077], [6.492748, 3.296351, 3.386642], [5.025194, 2.035571, 5.498852], [6.489202, 4.543657, 5.816228], [3.553243, 0.837294, 7.720734], [4.99845, 2.923265, 23.302121], [3.526703, 1.395183, 21.385733], [6.407306, 4.181891, 21.075956], [4.958834, 2.552372, 19.257737], [4.988425, 5.384903, 18.871298], [6.442457, 3.728944, 17.021063], [4.994754, 1.306265, 16.626701], [4.991493, 4.947606, 14.771852], [3.532021, 2.509937, 14.391786], [5.000903, 0.866648, 12.542003], [5.008809, 3.710292, 12.1697], [3.54067, 2.078918, 10.303457], [6.480539, 4.916329, 9.942542], [5.014417, 3.306061, 8.056837], [0.573016, 5.443611, 23.601442], [0.564743, 1.712866, 25.503602], [-0.9031, 4.224575, 25.823391], [6.431257, 2.9661, 27.970246], [0.561974, 5.748755, 27.927595], [-0.905522, 4.258352, 30.075277], [6.427466, 1.728151, 30.36017], [0.62995, 4.524979, 0.988642], [7.96903, 1.992374, 1.27337], [6.497024, 0.502581, 3.415074], [0.623851, 3.296014, 3.385488], [7.960678, 2.035633, 5.498482], [0.618739, 4.54384, 5.815191], [6.486762, 0.837911, 7.718476], [7.886026, 2.981376, 23.262965], [6.448219, 1.352695, 21.426847], [0.591505, 4.230948, 21.048532], [7.928865, 2.535898, 19.248966], [-0.878502, 5.377247, 18.817653], [0.565158, 3.73429, 16.969096], [7.917418, 1.294081, 16.635352], [-0.886149, 4.947932, 14.767245], [6.467798, 2.507194, 14.406302], [7.929483, 0.867469, 12.53511], [-0.86889, 3.711531, 12.166804], [6.474759, 2.080015, 10.298284], [0.610201, 4.916761, 9.944832], [-0.854524, 3.306241, 8.057311]]}, "relaxed_by_dft_angstrom": {"symbols": ["Ti", "Ti", "Ti", "Ti", "Ti", "Ti", "Ti", "Ti", "Ti", "Ti", "Ti", "Ti", "Ti", "Ti", "Ti", "Ti", "Ti", "Ti", "Ti", "Ti", "Ti", "Ti", "Ti", "Ti", "Ti", "Ti", "Ti", "Ti", "Ti", "Ti", "Ti", "Ti", "Ti", "Ti", "Ti", "Ti", "Ti", "Ti", "Ti", "Ti", "Ti", "Ti", "Ti", "Ti", "Ti", "Ti", "Ti", "Ti", "Ti", "Ti", "Ti", "Ti", "Ti", "Ti", "Ti", "Ti", "Ti", "Ti", "Ti", "Ti", "Ti", "Ti", "Ti", "Ti", "Ti", "Ti", "Ti", "Ti", "Ti", "Ti", "Ti", "Al", "Ti", "Ti", "Ti", "Ti", "Ti", "Ti", "Ti", "Ti", "Ti", "Ti", "Ti", "Ti"], "cell": [[8.8053, 0.0, 0.0], [-1.46755, 5.287906, 0.0], [-0.073378, 0.969449, 31.313173]], "positions": [[3.538708, 5.405176, 23.612997], [3.509088, 1.717282, 25.522497], [2.036404, 4.222563, 25.846517], [0.558305, 2.962689, 27.946986], [3.495944, 5.744229, 27.950946], [2.022787, 4.256533, 30.07316], [0.555676, 1.72697, 30.348828], [3.563849, 4.526002, 0.988851], [2.093462, 1.995611, 1.268224], [0.623545, 0.508264, 3.418127], [3.560424, 3.300751, 3.384604], [2.088917, 2.042404, 5.49746], [3.551583, 4.548682, 5.814769], [0.61616, 0.842875, 7.718316], [2.030018, 2.964026, 23.285492], [0.536543, 1.352238, 21.39795], [3.50067, 4.241037, 21.018261], [2.033931, 2.544655, 19.208657], [2.019119, 5.38651, 18.804191], [3.528132, 3.741883, 17.003105], [2.058408, 1.304552, 16.602492], [2.056352, 4.938244, 14.772148], [0.586647, 2.50495, 14.38073], [2.06413, 0.866033, 12.537437], [2.072006, 3.711557, 12.166724], [0.603264, 2.082989, 10.303149], [3.544161, 4.920265, 9.941382], [2.077742, 3.311546, 8.056809], [6.404383, 5.423559, 23.61338], [6.42966, 1.699201, 25.57666], [4.964184, 4.209891, 25.854738], [3.500167, 2.951298, 27.951546], [6.435839, 5.74401, 27.93154], [4.964837, 4.255475, 30.076456], [3.490572, 1.725275, 30.353776], [6.501164, 4.527775, 0.993059], [5.029127, 1.994025, 1.271209], [3.558506, 0.509241, 3.417706], [6.496115, 3.30067, 3.386121], [5.023792, 2.042456, 5.49627], [6.48692, 4.548306, 5.815812], [3.55104, 0.842257, 7.716362], [5.01285, 2.911458, 23.321051], [3.540092, 1.392172, 21.405032], [6.400089, 4.174163, 21.085343], [4.972385, 2.548077, 19.24627], [5.005492, 5.387938, 18.86385], [6.441497, 3.735029, 16.994011], [4.993066, 1.298541, 16.617262], [4.989257, 4.943611, 14.758635], [3.531977, 2.503814, 14.395353], [4.998112, 0.867321, 12.535352], [5.00255, 3.71078, 12.16235], [3.536797, 2.082404, 10.29918], [6.478975, 4.922021, 9.938502], [5.012201, 3.311607, 8.056017], [0.572563, 5.429367, 23.625133], [0.563996, 1.721562, 25.516666], [-0.908513, 4.223622, 25.83122], [6.436028, 2.959095, 27.964347], [0.556856, 5.755295, 27.924956], [-0.907091, 4.258662, 30.077075], [6.429397, 1.723011, 30.35675], [0.62978, 4.527768, 0.990879], [7.965676, 1.995511, 1.268581], [6.494609, 0.508606, 3.415984], [0.625647, 3.29994, 3.385415], [7.959184, 2.042295, 5.497476], [0.616545, 4.548275, 5.815602], [6.484856, 0.842826, 7.71581], [7.890249, 2.96998, 23.263086], [6.447956, 1.347096, 21.421949], [0.605474, 4.224882, 21.051099], [7.922153, 2.543972, 19.244115], [-0.875901, 5.378035, 18.795763], [0.581466, 3.73262, 16.972695], [7.915227, 1.289876, 16.619945], [-0.881042, 4.945789, 14.767709], [6.46705, 2.507356, 14.387637], [7.92923, 0.86661, 12.532435], [-0.868734, 3.713506, 12.164524], [6.472514, 2.083308, 10.297966], [0.608702, 4.921067, 9.942274], [-0.85702, 3.311007, 8.057236]]}}, {"cell": "(10-11) twin boundary with one Al", "site": "in place of one Ti, 0.0 Å from site 2, with like sites only 2.94 Å apart, 11 neighbours at 2.67–2.91 Å and the next at 4.02", "energy_from_the_grain_eV": 0.03, "k_mesh": [4, 6, 1], "energy_eV": -208403.15562082749, "stress_GPa": [[1.668, -0.0067, -0.1112], [-0.0067, -0.0971, 0.3102], [-0.1112, 0.3102, -0.2553]], "total_site_moment_bohr_magnetons": 0.0, "start_made_by": "relaxation in the learned potential PET-MAD", "start_angstrom": {"symbols": ["Ti", "Ti", "Ti", "Ti", "Ti", "Ti", "Ti", "Ti", "Ti", "Ti", "Ti", "Ti", "Ti", "Ti", "Ti", "Ti", "Ti", "Ti", "Ti", "Ti", "Ti", "Ti", "Ti", "Ti", "Ti", "Ti", "Ti", "Ti", "Ti", "Ti", "Ti", "Ti", "Ti", "Ti", "Ti", "Ti", "Ti", "Ti", "Ti", "Ti", "Ti", "Ti", "Ti", "Ti", "Ti", "Ti", "Ti", "Ti", "Ti", "Ti", "Ti", "Ti", "Ti", "Ti", "Ti", "Ti", "Ti", "Ti", "Ti", "Ti", "Ti", "Ti", "Ti", "Ti", "Ti", "Ti", "Al", "Ti", "Ti", "Ti", "Ti", "Ti", "Ti", "Ti", "Ti", "Ti", "Ti", "Ti", "Ti", "Ti", "Ti", "Ti", "Ti", "Ti"], "cell": [[8.8053, 0.0, 0.0], [-1.46755, 5.287906, 0.0], [-0.073378, 0.969449, 31.313173]], "positions": [[3.498196, 5.430759, 23.641912], [3.502129, 1.719361, 25.550754], [2.029902, 4.230305, 25.866992], [0.552359, 2.964456, 27.983325], [3.495938, 5.761321, 27.965953], [2.014591, 4.259164, 30.091313], [0.560253, 1.746947, 30.406402], [3.585891, 4.508968, 0.949496], [2.111231, 1.981622, 1.337839], [0.658185, 0.43341, 3.422477], [3.508778, 3.244695, 3.389907], [2.108703, 2.021209, 5.443944], [3.574537, 4.530233, 5.866303], [0.623753, 0.857017, 7.672466], [2.034069, 2.960832, 23.308998], [0.569972, 1.352899, 21.419898], [3.507826, 4.188803, 21.062611], [2.042872, 2.558088, 19.196327], [2.048271, 5.401803, 18.826484], [3.516403, 3.762133, 16.969599], [2.055942, 1.319375, 16.597545], [2.05718, 4.966115, 14.742772], [0.597138, 2.524607, 14.372277], [2.063966, 0.882463, 12.516977], [2.071495, 3.7285, 12.140839], [0.603743, 2.090559, 10.276814], [3.545767, 4.931617, 9.913982], [2.072538, 3.308531, 8.042886], [6.435107, 5.430384, 23.644071], [6.43141, 1.721111, 25.54421], [4.959717, 4.234942, 25.865223], [3.487759, 2.96545, 27.969824], [6.433498, 5.760365, 27.953934], [4.963087, 4.247222, 30.081163], [3.475155, 1.736914, 30.390149], [6.482476, 4.50519, 0.964595], [5.030805, 1.981093, 1.333286], [3.541382, 0.381926, 3.427863], [6.555504, 3.262653, 3.392048], [5.026259, 2.024888, 5.448243], [6.475086, 4.52509, 5.855874], [3.538417, 0.848901, 7.689087], [4.96978, 2.961455, 23.306793], [3.503415, 1.353318, 21.420464], [6.443205, 4.189721, 21.062901], [4.977626, 2.557936, 19.196583], [4.982726, 5.402254, 18.825875], [6.452441, 3.7607, 16.969311], [4.990425, 1.320232, 16.597078], [4.992657, 4.964927, 14.743207], [3.531699, 2.524741, 14.36907], [4.999326, 0.881298, 12.516437], [5.006439, 3.730607, 12.140711], [3.540798, 2.08927, 10.286107], [6.484823, 4.930839, 9.916287], [5.0161, 3.300884, 8.054994], [0.5631, 5.431214, 23.646532], [0.561954, 1.720248, 25.557341], [-0.908556, 4.230663, 25.861076], [6.429736, 2.968396, 27.961049], [0.559624, 5.759641, 27.948274], [-0.901458, 4.268038, 30.098341], [6.439765, 1.743118, 30.36158], [0.620568, 4.517015, 1.00982], [7.940257, 1.984254, 1.327755], [6.48476, 0.406419, 3.429897], [0.615189, 3.216088, 3.393317], [7.937805, 2.025816, 5.454421], [0.609454, 4.533066, 5.797395], [6.496499, 0.859448, 7.712718], [7.9068, 2.961099, 23.305336], [6.438577, 1.353001, 21.420193], [0.57401, 4.18937, 21.064139], [7.912541, 2.557315, 19.197759], [-0.887181, 5.401609, 18.826603], [0.58201, 3.761578, 16.971304], [7.926101, 1.319412, 16.598325], [-0.878225, 4.9659, 14.744252], [6.467361, 2.523849, 14.368084], [7.939415, 0.881487, 12.51624], [-0.860065, 3.727484, 12.144204], [6.479354, 2.089222, 10.293835], [0.611018, 4.933307, 9.918132], [-0.844677, 3.315688, 8.037568]]}, "relaxed_by_dft_angstrom": {"symbols": ["Ti", "Ti", "Ti", "Ti", "Ti", "Ti", "Ti", "Ti", "Ti", "Ti", "Ti", "Ti", "Ti", "Ti", "Ti", "Ti", "Ti", "Ti", "Ti", "Ti", "Ti", "Ti", "Ti", "Ti", "Ti", "Ti", "Ti", "Ti", "Ti", "Ti", "Ti", "Ti", "Ti", "Ti", "Ti", "Ti", "Ti", "Ti", "Ti", "Ti", "Ti", "Ti", "Ti", "Ti", "Ti", "Ti", "Ti", "Ti", "Ti", "Ti", "Ti", "Ti", "Ti", "Ti", "Ti", "Ti", "Ti", "Ti", "Ti", "Ti", "Ti", "Ti", "Ti", "Ti", "Ti", "Ti", "Al", "Ti", "Ti", "Ti", "Ti", "Ti", "Ti", "Ti", "Ti", "Ti", "Ti", "Ti", "Ti", "Ti", "Ti", "Ti", "Ti", "Ti"], "cell": [[8.8053, 0.0, 0.0], [-1.46755, 5.287906, 0.0], [-0.073378, 0.969449, 31.313173]], "positions": [[3.500706, 5.419506, 23.64383], [3.503842, 1.714158, 25.549133], [2.035602, 4.221066, 25.867059], [0.560788, 2.954599, 27.984003], [3.492791, 5.7541, 27.968621], [2.007476, 4.258175, 30.091342], [0.564484, 1.724865, 30.382135], [3.59057, 4.508515, 0.948372], [2.106268, 1.980665, 1.311136], [0.650164, 0.511482, 3.417232], [3.524258, 3.280971, 3.384092], [2.104422, 2.026049, 5.458623], [3.575888, 4.539822, 5.853493], [0.627237, 0.85249, 7.691273], [2.037265, 2.950468, 23.307522], [0.572309, 1.341694, 21.42071], [3.512325, 4.179586, 21.063181], [2.044678, 2.550196, 19.199284], [2.050085, 5.39486, 18.82997], [3.518491, 3.75675, 16.973087], [2.057523, 1.314773, 16.600156], [2.058762, 4.964081, 14.744798], [0.595672, 2.521583, 14.375424], [2.065203, 0.883612, 12.521348], [2.06821, 3.72541, 12.14572], [0.600913, 2.090265, 10.280598], [3.543165, 4.937413, 9.911095], [2.065738, 3.319418, 8.041758], [6.439965, 5.420401, 23.646788], [6.434853, 1.712342, 25.545465], [4.963108, 4.220914, 25.872213], [3.491085, 2.957974, 27.974481], [6.43208, 5.750292, 27.9554], [4.962179, 4.248046, 30.083129], [3.473887, 1.728231, 30.373866], [6.473153, 4.50292, 0.960571], [5.028505, 1.975027, 1.308519], [3.54214, 0.450997, 3.430665], [6.543147, 3.282041, 3.38935], [5.028237, 2.034438, 5.460787], [6.464942, 4.537035, 5.851268], [3.530099, 0.846389, 7.693102], [4.973714, 2.952913, 23.310212], [3.507953, 1.342949, 21.423652], [6.445867, 4.179701, 21.064662], [4.981159, 2.549637, 19.198295], [4.986569, 5.3945, 18.82916], [6.453687, 3.75625, 16.970175], [4.99193, 1.315066, 16.600549], [4.993657, 4.963014, 14.744971], [3.532206, 2.522394, 14.373855], [4.994886, 0.882127, 12.513519], [5.003777, 3.728942, 12.14403], [3.536874, 2.09859, 10.279834], [6.476533, 4.929106, 9.916376], [5.009002, 3.305947, 8.04834], [0.565809, 5.419836, 23.65064], [0.56487, 1.716182, 25.553082], [-0.908605, 4.222245, 25.864764], [6.43432, 2.955893, 27.968424], [0.559634, 5.746917, 27.942653], [-0.89438, 4.255821, 30.09472], [6.43084, 1.734985, 30.353564], [0.622032, 4.538474, 1.043861], [7.945704, 1.97701, 1.306997], [6.485929, 0.439648, 3.4209], [0.612766, 3.259694, 3.390568], [7.935241, 2.032051, 5.467894], [0.602856, 4.550865, 5.761439], [6.487771, 0.857778, 7.720061], [7.910002, 2.951266, 23.306121], [6.441299, 1.342841, 21.423439], [0.577492, 4.179686, 21.066101], [7.915558, 2.549899, 19.199835], [-0.884627, 5.393985, 18.827891], [0.585196, 3.756594, 16.97281], [7.927098, 1.315439, 16.600606], [-0.878364, 4.962093, 14.746272], [6.465554, 2.52006, 14.368923], [7.938963, 0.882494, 12.514805], [-0.862049, 3.727627, 12.14618], [6.478096, 2.094161, 10.292852], [0.610627, 4.932304, 9.931785], [-0.845173, 3.323245, 8.042555]]}}, {"cell": "clean Σ7(0001) twist boundary", "k_mesh": [5, 5, 1], "energy_eV": -210364.32520815844, "stress_GPa": [[0.4088, 0.0046, 0.0438], [0.0046, 0.4026, -0.0083], [0.0438, -0.0083, -0.0734]], "total_site_moment_bohr_magnetons": 0.0, "start_made_by": "relaxation in the learned potential PET-MAD", "start_angstrom": {"symbols": ["Ti", "Ti", "Ti", "Ti", "Ti", "Ti", "Ti", "Ti", "Ti", "Ti", "Ti", "Ti", "Ti", "Ti", "Ti", "Ti", "Ti", "Ti", "Ti", "Ti", "Ti", "Ti", "Ti", "Ti", "Ti", "Ti", "Ti", "Ti", "Ti", "Ti", "Ti", "Ti", "Ti", "Ti", "Ti", "Ti", "Ti", "Ti", "Ti", "Ti", "Ti", "Ti", "Ti", "Ti", "Ti", "Ti", "Ti", "Ti", "Ti", "Ti", "Ti", "Ti", "Ti", "Ti", "Ti", "Ti", "Ti", "Ti", "Ti", "Ti", "Ti", "Ti", "Ti", "Ti", "Ti", "Ti", "Ti", "Ti", "Ti", "Ti", "Ti", "Ti", "Ti", "Ti", "Ti", "Ti", "Ti", "Ti", "Ti", "Ti", "Ti", "Ti", "Ti", "Ti"], "cell": [[7.33775, 2.541871, 0.0], [1.46755, 7.625613, 0.0], [-0.807153, 4.109358, 27.962689]], "positions": [[0.026623, 4.550749, 22.176398], [5.825414, 6.242931, 24.492771], [1.443164, 7.153359, 22.154396], [-0.039264, 6.23098, 24.472934], [2.839313, 9.519885, 22.172895], [1.373653, 8.772107, 24.494245], [2.772875, 4.527202, 22.146873], [2.87773, 11.276286, 24.491378], [4.385766, 6.988224, 22.151148], [2.867953, 6.221687, 24.470263], [5.801226, 9.612466, 22.259482], [4.328165, 8.735731, 24.47146], [7.204472, 12.22364, 22.175711], [5.783534, 11.327519, 24.471704], [-0.05712, 4.52746, 26.816563], [8.087363, 9.731562, 1.180415], [1.414667, 7.071048, 26.822029], [0.752149, 2.10999, 1.174958], [2.874695, 9.606024, 26.821847], [2.220345, 4.650887, 1.187647], [4.339095, 12.153985, 26.8162], [3.68633, 7.198532, 1.180938], [4.343913, 7.060491, 26.81604], [3.691148, 2.105037, 1.180778], [5.809898, 9.608135, 26.809331], [5.155548, 4.652999, 1.175131], [7.278094, 12.149033, 26.82202], [6.615577, 7.187975, 1.174949], [2.20483, 8.016091, 3.504207], [8.003621, 9.708273, 5.82058], [2.246709, 2.931503, 3.525274], [0.825771, 2.035382, 5.821267], [3.702078, 5.523291, 3.525518], [2.229017, 4.646557, 5.737496], [5.16229, 8.037336, 3.526715], [3.644477, 7.270799, 5.84583], [5.152513, 2.982736, 3.5056], [5.257368, 9.73182, 5.850105], [6.65659, 5.486916, 3.502733], [5.19093, 4.739137, 5.824083], [8.069507, 8.028043, 3.524044], [6.587079, 7.105664, 5.842582], [1.187914, 5.883676, 19.805427], [6.852117, 8.249996, 17.506863], [4.00826, 4.930708, 19.802612], [2.271343, 4.645324, 17.484077], [0.864103, 8.848567, 19.831449], [6.462654, 11.196822, 17.506618], [3.422934, 7.851151, 19.801925], [1.804136, 7.528878, 17.486944], [6.150036, 6.64869, 19.827175], [4.536603, 6.490963, 17.485551], [3.073543, 10.793614, 19.823926], [-0.062819, 2.831692, 17.508059], [5.809677, 9.610839, 19.71884], [4.107738, 9.386911, 17.505388], [1.18703, 5.976793, 15.156475], [6.843214, 8.282229, 12.840503], [3.912207, 4.888755, 15.156302], [2.230226, 4.648986, 12.827987], [8.110665, 11.428146, 15.162122], [6.428339, 11.178031, 12.840684], [3.492051, 7.798444, 15.161759], [1.814521, 7.558761, 12.834696], [6.215722, 6.700261, 15.162282], [4.538192, 6.460579, 12.835219], [1.601905, 3.080992, 15.156294], [-0.080422, 2.830876, 12.834856], [5.800017, 9.610037, 15.168991], [4.118037, 9.370268, 12.840676], [1.178126, 6.009026, 10.490115], [6.842329, 8.375347, 8.191551], [3.922505, 4.872112, 10.49159], [2.220566, 4.648183, 8.278138], [8.093062, 11.42733, 10.488919], [4.9567, 3.465408, 8.173052], [3.493641, 7.768059, 10.511427], [1.880207, 7.610332, 8.169803], [6.226108, 6.730145, 10.510034], [4.607309, 6.407872, 8.195053], [1.567589, 3.0622, 10.49036], [7.16614, 5.410455, 8.165529], [5.7589, 9.613698, 10.512901], [4.021983, 9.328314, 8.194366]]}, "relaxed_by_dft_angstrom": {"symbols": ["Ti", "Ti", "Ti", "Ti", "Ti", "Ti", "Ti", "Ti", "Ti", "Ti", "Ti", "Ti", "Ti", "Ti", "Ti", "Ti", "Ti", "Ti", "Ti", "Ti", "Ti", "Ti", "Ti", "Ti", "Ti", "Ti", "Ti", "Ti", "Ti", "Ti", "Ti", "Ti", "Ti", "Ti", "Ti", "Ti", "Ti", "Ti", "Ti", "Ti", "Ti", "Ti", "Ti", "Ti", "Ti", "Ti", "Ti", "Ti", "Ti", "Ti", "Ti", "Ti", "Ti", "Ti", "Ti", "Ti", "Ti", "Ti", "Ti", "Ti", "Ti", "Ti", "Ti", "Ti", "Ti", "Ti", "Ti", "Ti", "Ti", "Ti", "Ti", "Ti", "Ti", "Ti", "Ti", "Ti", "Ti", "Ti", "Ti", "Ti", "Ti", "Ti", "Ti", "Ti"], "cell": [[7.33775, 2.541871, 0.0], [1.46755, 7.625613, 0.0], [-0.807153, 4.109358, 27.962689]], "positions": [[0.007538, 4.531087, 22.194856], [5.830472, 6.239214, 24.503041], [1.451933, 7.139139, 22.212168], [-0.025719, 6.205534, 24.46635], [2.840224, 9.545436, 22.193443], [1.378052, 8.770845, 24.504069], [2.784829, 4.533236, 22.210653], [2.882158, 11.272352, 24.502992], [4.376082, 6.989799, 22.211891], [2.869798, 6.218972, 24.490351], [5.806058, 9.609981, 22.290383], [4.308313, 8.737464, 24.465899], [7.233891, 12.211301, 22.194242], [5.804477, 11.345759, 24.466899], [-0.050602, 4.526741, 26.825124], [8.080845, 9.732282, 1.171854], [1.408092, 7.073894, 26.839852], [0.749481, 2.105907, 1.159146], [2.868053, 9.599207, 26.83786], [2.221505, 4.652288, 1.194995], [4.342495, 12.149384, 26.834923], [3.684075, 7.195319, 1.170644], [4.346168, 7.063703, 26.826334], [3.687748, 2.109639, 1.162055], [5.808738, 9.606734, 26.801983], [5.16219, 4.659815, 1.159118], [7.280762, 12.153115, 26.837832], [6.622151, 7.185128, 1.157126], [2.199771, 8.019809, 3.493937], [8.022705, 9.727936, 5.802122], [2.225766, 2.913264, 3.530079], [0.796352, 2.047722, 5.802736], [3.72193, 5.521559, 3.531079], [2.224185, 4.649041, 5.706595], [5.160445, 8.040051, 3.506627], [3.654161, 7.269223, 5.785087], [5.148085, 2.986671, 3.493986], [5.245414, 9.725786, 5.786325], [6.652191, 5.488178, 3.492909], [5.190019, 4.713587, 5.803535], [8.055962, 8.053489, 3.530628], [6.578311, 7.119883, 5.78481], [1.196551, 5.907739, 19.784879], [6.871194, 8.244237, 17.512423], [3.976363, 4.930169, 19.78408], [2.26679, 4.645786, 17.474254], [0.855242, 8.858607, 19.767669], [6.449977, 11.221532, 17.511423], [3.433357, 7.825809, 19.783466], [1.798564, 7.526868, 17.47533], [6.159613, 6.646559, 19.766432], [4.530526, 6.489388, 17.475281], [3.060123, 10.783664, 19.766154], [-0.06554, 2.829856, 17.487971], [5.804268, 9.610326, 19.68794], [4.085717, 9.368309, 17.511972], [1.190667, 5.967999, 15.140462], [6.839576, 8.291023, 12.856516], [3.911244, 4.893536, 15.140491], [2.229669, 4.650717, 12.820639], [8.1058, 11.425136, 15.143399], [6.421177, 11.177827, 12.858508], [3.485732, 7.800195, 15.153199], [1.815423, 7.554941, 12.844989], [6.21482, 6.704081, 15.151989], [4.544511, 6.458828, 12.843779], [1.609066, 3.081195, 15.13847], [-0.075557, 2.833887, 12.853579], [5.800575, 9.608305, 15.176339], [4.118999, 9.365486, 12.856487], [1.159049, 6.014785, 10.484555], [6.833692, 8.351283, 8.212099], [3.944527, 4.890713, 10.485006], [2.225975, 4.648697, 8.309038], [8.095783, 11.429166, 10.509007], [4.970121, 3.475358, 8.230824], [3.499718, 7.769634, 10.521697], [1.87063, 7.612464, 8.230546], [6.23168, 6.732154, 10.521648], [4.596886, 6.433213, 8.213512], [1.580266, 3.03749, 10.485555], [7.175001, 5.400415, 8.229309], [5.763454, 9.613237, 10.522724], [4.05388, 9.328853, 8.212898]]}}, {"cell": "Σ7(0001) twist boundary with one Al", "site": "in place of one Ti, 0.0 Å from site 6, with like sites only 2.92 Å apart, 12 neighbours at 2.78–2.96 Å and the next at 4.11", "energy_from_the_grain_eV": -0.051, "k_mesh": [5, 5, 1], "energy_eV": -208401.4174850359, "stress_GPa": [[0.5683, 0.0062, -0.0336], [0.0062, 0.7139, 0.1291], [-0.0336, 0.1291, 0.0675]], "total_site_moment_bohr_magnetons": 0.0, "start_made_by": "relaxation in the learned potential PET-MAD", "start_angstrom": {"symbols": ["Ti", "Ti", "Ti", "Ti", "Ti", "Ti", "Ti", "Al", "Ti", "Ti", "Ti", "Ti", "Ti", "Ti", "Ti", "Ti", "Ti", "Ti", "Ti", "Ti", "Ti", "Ti", "Ti", "Ti", "Ti", "Ti", "Ti", "Ti", "Ti", "Ti", "Ti", "Ti", "Ti", "Ti", "Ti", "Ti", "Ti", "Ti", "Ti", "Ti", "Ti", "Ti", "Ti", "Ti", "Ti", "Ti", "Ti", "Ti", "Ti", "Ti", "Ti", "Ti", "Ti", "Ti", "Ti", "Ti", "Ti", "Ti", "Ti", "Ti", "Ti", "Ti", "Ti", "Ti", "Ti", "Ti", "Ti", "Ti", "Ti", "Ti", "Ti", "Ti", "Ti", "Ti", "Ti", "Ti", "Ti", "Ti", "Ti", "Ti", "Ti", "Ti", "Ti", "Ti"], "cell": [[7.33775, 2.541871, 0.0], [1.46755, 7.625613, 0.0], [-0.807153, 4.109358, 27.962689]], "positions": [[0.043353, 4.410388, 22.191121], [5.86442, 6.141233, 24.500816], [1.534414, 7.130537, 22.195111], [0.059784, 6.158238, 24.472533], [2.939498, 9.528824, 22.256998], [1.394932, 8.756717, 24.505454], [2.81429, 4.468799, 22.274964], [2.911589, 11.250198, 24.521792], [4.415475, 6.948556, 22.220247], [2.879085, 6.213456, 24.50318], [5.919163, 9.506662, 22.276618], [4.406873, 8.724086, 24.483298], [7.225649, 12.135246, 22.208119], [5.828815, 11.246218, 24.479573], [-0.003119, 4.466904, 26.811417], [8.104085, 9.714852, 1.163205], [1.454061, 7.076651, 26.847875], [0.794341, 2.07018, 1.166599], [2.915389, 9.590288, 26.823185], [2.24888, 4.637754, 1.196634], [4.348672, 12.108056, 26.823976], [3.711072, 7.16412, 1.142165], [4.380508, 7.027557, 26.803265], [3.726958, 2.078284, 1.159071], [5.883493, 9.535415, 26.822646], [5.182868, 4.621105, 1.155026], [7.271773, 12.103568, 26.852827], [6.635604, 7.147227, 1.161066], [2.219984, 7.992662, 3.491781], [8.04049, 9.699473, 5.793369], [2.250178, 2.888618, 3.53155], [0.807735, 2.029748, 5.810332], [3.749181, 5.497481, 3.532974], [2.246476, 4.623306, 5.706309], [5.178891, 8.019155, 3.507297], [3.668913, 7.248497, 5.774914], [5.168172, 2.960206, 3.498102], [5.264457, 9.701342, 5.805882], [6.67357, 5.458872, 3.493324], [5.212416, 4.693487, 5.810294], [8.079182, 8.026452, 3.525957], [6.601684, 7.105776, 5.777701], [1.130238, 5.935062, 19.779857], [6.824552, 8.308388, 17.507857], [3.923395, 4.995824, 19.810655], [2.22469, 4.679704, 17.498277], [0.82669, 8.915899, 19.755183], [6.412274, 11.283092, 17.520164], [3.400724, 7.862694, 19.819179], [1.760817, 7.568925, 17.486781], [6.129462, 6.736332, 19.731333], [4.483574, 6.532788, 17.476629], [3.006643, 10.830045, 19.860645], [-0.093808, 2.877111, 17.498555], [5.758245, 9.683255, 19.684827], [4.041239, 9.411645, 17.52518], [1.161029, 6.007464, 15.145802], [6.813792, 8.323873, 12.862703], [3.87514, 4.93956, 15.149367], [2.202984, 4.683875, 12.829366], [8.073885, 11.465981, 15.151268], [6.395375, 11.213121, 12.866844], [3.455366, 7.846823, 15.163536], [1.788014, 7.586513, 12.851278], [6.180451, 6.743321, 15.153677], [4.517969, 6.494415, 12.849929], [1.578589, 3.123258, 15.154772], [-0.101209, 2.866452, 12.862154], [5.764814, 9.6551, 15.18056], [4.090745, 9.399804, 12.863615], [1.137925, 6.044663, 10.487145], [6.815714, 8.36481, 8.20813], [3.924023, 4.918324, 10.489524], [2.209733, 4.675261, 8.311539], [8.079464, 11.454876, 10.514514], [4.954333, 3.49201, 8.250261], [3.478899, 7.796071, 10.523977], [1.862073, 7.637184, 8.22418], [6.213416, 6.757574, 10.525007], [4.588918, 6.449914, 8.218579], [1.563011, 3.070063, 10.493716], [7.169968, 5.415552, 8.232016], [5.745256, 9.636893, 10.532384], [4.04118, 9.354894, 8.22541]]}, "relaxed_by_dft_angstrom": {"symbols": ["Ti", "Ti", "Ti", "Ti", "Ti", "Ti", "Ti", "Al", "Ti", "Ti", "Ti", "Ti", "Ti", "Ti", "Ti", "Ti", "Ti", "Ti", "Ti", "Ti", "Ti", "Ti", "Ti", "Ti", "Ti", "Ti", "Ti", "Ti", "Ti", "Ti", "Ti", "Ti", "Ti", "Ti", "Ti", "Ti", "Ti", "Ti", "Ti", "Ti", "Ti", "Ti", "Ti", "Ti", "Ti", "Ti", "Ti", "Ti", "Ti", "Ti", "Ti", "Ti", "Ti", "Ti", "Ti", "Ti", "Ti", "Ti", "Ti", "Ti", "Ti", "Ti", "Ti", "Ti", "Ti", "Ti", "Ti", "Ti", "Ti", "Ti", "Ti", "Ti", "Ti", "Ti", "Ti", "Ti", "Ti", "Ti", "Ti", "Ti", "Ti", "Ti", "Ti", "Ti"], "cell": [[7.33775, 2.541871, 0.0], [1.46755, 7.625613, 0.0], [-0.807153, 4.109358, 27.962689]], "positions": [[0.047258, 4.421087, 22.180408], [5.887477, 6.16929, 24.498721], [1.514151, 7.11354, 22.207967], [0.062052, 6.146896, 24.477553], [2.908446, 9.52827, 22.24675], [1.403553, 8.753746, 24.508265], [2.803717, 4.448396, 22.243441], [2.911806, 11.244638, 24.520185], [4.406605, 6.940052, 22.184663], [2.899064, 6.192781, 24.494219], [5.896821, 9.521072, 22.279563], [4.39054, 8.724799, 24.475772], [7.210406, 12.151314, 22.190575], [5.814178, 11.247438, 24.475851], [0.011019, 4.470183, 26.81115], [8.110678, 9.712696, 1.165035], [1.452538, 7.064757, 26.869575], [0.790111, 2.064761, 1.168083], [2.898886, 9.591639, 26.829864], [2.250835, 4.626366, 1.194805], [4.349289, 12.088901, 26.825173], [3.713747, 7.159532, 1.150754], [4.385732, 7.028017, 26.815698], [3.728715, 2.069864, 1.158908], [5.877468, 9.537858, 26.833321], [5.179099, 4.618372, 1.154467], [7.276047, 12.103793, 26.857766], [6.643921, 7.148439, 1.159432], [2.220764, 7.992206, 3.492843], [8.042704, 9.699048, 5.801199], [2.250569, 2.887412, 3.53412], [0.807875, 2.032032, 5.811356], [3.74742, 5.494891, 3.532813], [2.24542, 4.626716, 5.710609], [5.181693, 8.022354, 3.513693], [3.673758, 7.255795, 5.777233], [5.168168, 2.959995, 3.507729], [5.264817, 9.70424, 5.797877], [6.67197, 5.458636, 3.494466], [5.209619, 4.694134, 5.812279], [8.081668, 8.027738, 3.528594], [6.600117, 7.105831, 5.780568], [1.137799, 5.945984, 19.784346], [6.828641, 8.308541, 17.504322], [3.933134, 5.011479, 19.82511], [2.223862, 4.677549, 17.505505], [0.828348, 8.918911, 19.767442], [6.417304, 11.290807, 17.520883], [3.410017, 7.876904, 19.792512], [1.761942, 7.568637, 17.49021], [6.124479, 6.723419, 19.733281], [4.48197, 6.53608, 17.468161], [3.01992, 10.831684, 19.844021], [-0.075901, 2.874267, 17.504129], [5.764193, 9.690638, 19.690534], [4.048363, 9.420896, 17.525347], [1.165641, 6.004001, 15.150325], [6.814076, 8.320828, 12.863047], [3.874062, 4.931659, 15.150637], [2.201911, 4.68377, 12.832525], [8.074424, 11.460309, 15.153428], [6.396134, 11.21169, 12.866838], [3.455183, 7.844986, 15.15934], [1.788214, 7.584858, 12.853134], [6.17981, 6.73772, 15.157471], [4.519026, 6.49451, 12.848294], [1.578667, 3.119752, 15.156734], [-0.101829, 2.866634, 12.86246], [5.766703, 9.653827, 15.179896], [4.091596, 9.399557, 12.864268], [1.138451, 6.042416, 10.490587], [6.816166, 8.369238, 8.204561], [3.92247, 4.917252, 10.4911], [2.209845, 4.676905, 8.311553], [8.082441, 11.455705, 10.509953], [4.958329, 3.500287, 8.247926], [3.47639, 7.796778, 10.521831], [1.856135, 7.643431, 8.228833], [6.210168, 6.758246, 10.52382], [4.582162, 6.455187, 8.216016], [1.561744, 3.070224, 10.495035], [7.166655, 5.421748, 8.231456], [5.744527, 9.637113, 10.531525], [4.038954, 9.360654, 8.223201]]}}, {"cell": "Σ7(0001) twist boundary with one Al", "site": "in place of one Ti, 0.0 Å from site 7, with like sites only 2.86 Å apart, 12 neighbours at 2.84–2.92 Å and the next at 4.12", "energy_from_the_grain_eV": -0.027, "k_mesh": [5, 5, 1], "energy_eV": -208401.3938519577, "stress_GPa": [[0.6236, 0.0028, 0.0458], [0.0028, 0.641, 0.0097], [0.0458, 0.0097, 0.0196]], "total_site_moment_bohr_magnetons": 0.0, "start_made_by": "relaxation in the learned potential PET-MAD", "start_angstrom": {"symbols": ["Ti", "Ti", "Ti", "Ti", "Ti", "Ti", "Ti", "Ti", "Ti", "Ti", "Ti", "Ti", "Ti", "Ti", "Ti", "Ti", "Ti", "Ti", "Ti", "Al", "Ti", "Ti", "Ti", "Ti", "Ti", "Ti", "Ti", "Ti", "Ti", "Ti", "Ti", "Ti", "Ti", "Ti", "Ti", "Ti", "Ti", "Ti", "Ti", "Ti", "Ti", "Ti", "Ti", "Ti", "Ti", "Ti", "Ti", "Ti", "Ti", "Ti", "Ti", "Ti", "Ti", "Ti", "Ti", "Ti", "Ti", "Ti", "Ti", "Ti", "Ti", "Ti", "Ti", "Ti", "Ti", "Ti", "Ti", "Ti", "Ti", "Ti", "Ti", "Ti", "Ti", "Ti", "Ti", "Ti", "Ti", "Ti", "Ti", "Ti", "Ti", "Ti", "Ti", "Ti"], "cell": [[7.33775, 2.541871, 0.0], [1.46755, 7.625613, 0.0], [-0.807153, 4.109358, 27.962689]], "positions": [[0.008271, 4.537369, 22.210402], [5.839886, 6.234492, 24.511313], [1.45032, 7.139295, 22.231619], [-0.032838, 6.225669, 24.476591], [2.834567, 9.545782, 22.201042], [1.378353, 8.775687, 24.548897], [2.784986, 4.534302, 22.221482], [2.890801, 11.270683, 24.520315], [4.377855, 6.981182, 22.22081], [2.856083, 6.213191, 24.511929], [5.797856, 9.612609, 22.302301], [4.290124, 8.73142, 24.473883], [7.234164, 12.209202, 22.206951], [5.799877, 11.360117, 24.487781], [-0.04091, 4.57323, 26.819327], [8.119852, 9.744802, 1.175172], [1.418495, 7.103327, 26.867104], [0.718868, 2.145485, 1.162195], [2.83813, 9.600481, 26.863631], [2.216687, 4.659889, 1.205223], [4.339779, 12.151518, 26.866846], [3.63879, 7.228486, 1.1732], [4.376071, 7.036054, 26.82152], [3.725444, 2.138182, 1.165583], [5.765175, 9.599102, 26.799613], [5.14084, 4.625496, 1.161741], [7.293986, 12.134515, 26.865936], [6.616756, 7.142209, 1.163204], [2.207033, 8.070858, 3.505394], [8.0312, 9.727237, 5.808427], [2.22513, 2.948321, 3.504504], [0.795892, 2.068453, 5.803417], [3.687469, 5.516449, 3.506522], [2.216645, 4.654672, 5.681151], [5.153294, 8.04432, 3.485381], [3.659399, 7.262831, 5.77416], [5.177639, 2.958245, 3.50643], [5.227791, 9.728733, 5.768163], [6.600082, 5.480674, 3.506314], [5.170613, 4.711463, 5.805785], [8.068408, 8.042631, 3.508921], [6.573389, 7.135782, 5.776608], [1.211338, 5.907962, 19.797512], [6.88013, 8.241574, 17.522687], [3.989479, 4.928168, 19.795583], [2.27478, 4.644545, 17.48293], [0.86889, 8.857901, 19.784895], [6.457458, 11.219008, 17.519665], [3.444159, 7.826742, 19.789801], [1.8068, 7.52618, 17.484475], [6.173565, 6.641993, 19.77763], [4.538544, 6.488127, 17.484479], [3.077234, 10.778133, 19.771682], [-0.058358, 2.826875, 17.497326], [5.81792, 9.605901, 19.696859], [4.095313, 9.366308, 17.519103], [1.198844, 5.967335, 15.146845], [6.845969, 8.288842, 12.862494], [3.919659, 4.893452, 15.146965], [2.23678, 4.647552, 12.826371], [8.114782, 11.425132, 15.14986], [6.427871, 11.176162, 12.863037], [3.494235, 7.799345, 15.15826], [1.821389, 7.552109, 12.851376], [6.223156, 6.703641, 15.158083], [4.550585, 6.456246, 12.84879], [1.617679, 3.080944, 15.144056], [-0.067712, 2.831001, 12.858559], [5.809749, 9.608035, 15.181162], [4.125505, 9.363737, 12.861195], [1.16803, 6.009561, 10.487785], [6.843234, 8.345196, 8.220652], [3.949452, 4.888642, 10.484751], [2.233458, 4.644261, 8.304493], [8.101478, 11.425976, 10.510749], [4.979571, 3.467445, 8.229512], [3.506987, 7.769879, 10.524744], [1.877096, 7.605659, 8.24043], [6.23765, 6.729466, 10.524599], [4.601435, 6.431781, 8.213582], [1.587356, 3.036922, 10.485209], [7.177474, 5.396142, 8.233718], [5.770223, 9.611061, 10.523536], [4.061442, 9.325216, 8.212726]]}, "relaxed_by_dft_angstrom": {"symbols": ["Ti", "Ti", "Ti", "Ti", "Ti", "Ti", "Ti", "Ti", "Ti", "Ti", "Ti", "Ti", "Ti", "Ti", "Ti", "Ti", "Ti", "Ti", "Ti", "Al", "Ti", "Ti", "Ti", "Ti", "Ti", "Ti", "Ti", "Ti", "Ti", "Ti", "Ti", "Ti", "Ti", "Ti", "Ti", "Ti", "Ti", "Ti", "Ti", "Ti", "Ti", "Ti", "Ti", "Ti", "Ti", "Ti", "Ti", "Ti", "Ti", "Ti", "Ti", "Ti", "Ti", "Ti", "Ti", "Ti", "Ti", "Ti", "Ti", "Ti", "Ti", "Ti", "Ti", "Ti", "Ti", "Ti", "Ti", "Ti", "Ti", "Ti", "Ti", "Ti", "Ti", "Ti", "Ti", "Ti", "Ti", "Ti", "Ti", "Ti", "Ti", "Ti", "Ti", "Ti"], "cell": [[7.33775, 2.541871, 0.0], [1.46755, 7.625613, 0.0], [-0.807153, 4.109358, 27.962689]], "positions": [[0.008985, 4.53375, 22.203564], [5.839464, 6.233572, 24.509606], [1.447726, 7.137355, 22.230163], [-0.027073, 6.218409, 24.475033], [2.837959, 9.546798, 22.204476], [1.375795, 8.77121, 24.538743], [2.782689, 4.534848, 22.208091], [2.89471, 11.265426, 24.512115], [4.371786, 6.984285, 22.225256], [2.851534, 6.21589, 24.497352], [5.799238, 9.610595, 22.300569], [4.298031, 8.735846, 24.474756], [7.23494, 12.206189, 22.205671], [5.807271, 11.365179, 24.477482], [-0.039862, 4.563677, 26.811424], [8.124054, 9.727285, 1.17789], [1.405813, 7.105978, 26.862364], [0.732253, 2.151606, 1.165881], [2.843559, 9.585495, 26.858655], [2.215146, 4.654879, 1.205954], [4.341464, 12.150703, 26.842609], [3.648166, 7.198265, 1.169385], [4.370846, 7.040227, 26.81405], [3.700611, 2.141868, 1.160338], [5.773668, 9.600744, 26.789997], [5.126264, 4.626666, 1.164379], [7.306364, 12.142027, 26.859354], [6.634017, 7.1622, 1.156791], [2.21154, 8.072126, 3.516728], [8.030227, 9.72993, 5.811521], [2.222092, 2.958523, 3.518399], [0.791146, 2.067897, 5.806796], [3.680563, 5.507354, 3.516099], [2.217782, 4.656748, 5.706476], [5.154326, 8.043612, 3.493278], [3.666842, 7.265762, 5.775581], [5.179108, 2.952576, 3.515629], [5.223138, 9.723369, 5.769874], [6.596324, 5.483348, 3.513834], [5.172089, 4.713087, 5.806428], [8.083587, 8.038072, 3.517732], [6.571117, 7.144319, 5.774256], [1.204132, 5.910164, 19.799675], [6.878824, 8.244289, 17.520231], [3.983482, 4.928601, 19.788296], [2.273215, 4.645513, 17.482292], [0.861454, 8.861593, 19.779363], [6.458037, 11.217983, 17.517756], [3.443803, 7.826839, 19.793222], [1.807013, 7.526428, 17.488099], [6.168228, 6.646211, 19.774423], [4.539331, 6.489749, 17.483188], [3.066588, 10.782814, 19.774119], [-0.059482, 2.828442, 17.500654], [5.81155, 9.611529, 19.698727], [4.09503, 9.368648, 17.51974], [1.198259, 5.968222, 15.149628], [6.846689, 8.288303, 12.860701], [3.919945, 4.891957, 15.147105], [2.237311, 4.648384, 12.831161], [8.113912, 11.422778, 15.151473], [6.428913, 11.17466, 12.863971], [3.493015, 7.798287, 15.159947], [1.825181, 7.553821, 12.852062], [6.22274, 6.703228, 15.157919], [4.551564, 6.458174, 12.847995], [1.616626, 3.079478, 15.145863], [-0.069533, 2.832903, 12.860197], [5.808039, 9.606307, 15.181764], [4.12741, 9.363785, 12.860114], [1.168949, 6.009657, 10.492794], [6.844576, 8.344569, 8.215781], [3.950141, 4.888222, 10.491653], [2.23437, 4.645333, 8.314322], [8.101761, 11.426441, 10.511202], [4.979785, 3.478372, 8.234592], [3.506467, 7.769071, 10.52137], [1.870075, 7.605615, 8.241233], [6.238611, 6.728486, 10.52099], [4.599369, 6.431611, 8.213159], [1.588979, 3.03685, 10.491724], [7.186597, 5.392464, 8.239666], [5.772626, 9.612295, 10.520857], [4.064002, 9.32883, 8.211347]]}}, {"cell": "Σ7(0001) twist boundary with one Al", "site": "in place of one Ti, 0.0 Å from site 5, 12 neighbours at 2.81–2.93 Å and the next at 4.08", "energy_from_the_grain_eV": 0.017, "k_mesh": [5, 5, 1], "energy_eV": -208401.34982990834, "stress_GPa": [[0.6377, 0.0062, 0.0342], [0.0062, 0.6327, -0.0012], [0.0342, -0.0012, 0.1065]], "total_site_moment_bohr_magnetons": 0.0, "start_made_by": "relaxation in the learned potential PET-MAD", "start_angstrom": {"symbols": ["Ti", "Ti", "Ti", "Ti", "Ti", "Ti", "Ti", "Ti", "Ti", "Al", "Ti", "Ti", "Ti", "Ti", "Ti", "Ti", "Ti", "Ti", "Ti", "Ti", "Ti", "Ti", "Ti", "Ti", "Ti", "Ti", "Ti", "Ti", "Ti", "Ti", "Ti", "Ti", "Ti", "Ti", "Ti", "Ti", "Ti", "Ti", "Ti", "Ti", "Ti", "Ti", "Ti", "Ti", "Ti", "Ti", "Ti", "Ti", "Ti", "Ti", "Ti", "Ti", "Ti", "Ti", "Ti", "Ti", "Ti", "Ti", "Ti", "Ti", "Ti", "Ti", "Ti", "Ti", "Ti", "Ti", "Ti", "Ti", "Ti", "Ti", "Ti", "Ti", "Ti", "Ti", "Ti", "Ti", "Ti", "Ti", "Ti", "Ti", "Ti", "Ti", "Ti", "Ti"], "cell": [[7.33775, 2.541871, 0.0], [1.46755, 7.625613, 0.0], [-0.807153, 4.109358, 27.962689]], "positions": [[-0.030849, 4.520179, 22.190068], [5.810806, 6.202964, 24.512467], [1.475892, 7.141157, 22.25329], [-0.031611, 6.159064, 24.471505], [2.847249, 9.583713, 22.183187], [1.421761, 8.779877, 24.514815], [2.773153, 4.552829, 22.25196], [2.855351, 11.314008, 24.512655], [4.368402, 6.967676, 22.251266], [2.871116, 6.224546, 24.504515], [5.80722, 9.611847, 22.315637], [4.267252, 8.773539, 24.469348], [7.265145, 12.185426, 22.189495], [5.848436, 11.368453, 24.472914], [-0.095232, 4.518512, 26.839703], [8.063237, 9.730134, 1.174502], [1.419061, 7.055552, 26.82134], [0.743813, 2.122731, 1.152054], [2.878369, 9.645472, 26.850528], [2.232161, 4.652836, 1.19786], [4.353847, 12.179962, 26.815797], [3.680072, 7.217502, 1.174027], [4.313271, 7.068702, 26.807179], [3.684521, 2.116856, 1.131821], [5.805016, 9.610563, 26.777618], [5.170417, 4.662532, 1.153171], [7.307953, 12.12674, 26.852714], [6.611002, 7.183325, 1.150077], [2.193522, 8.024348, 3.493282], [8.021848, 9.732598, 5.804816], [2.223592, 2.915569, 3.52863], [0.796575, 2.052074, 5.802012], [3.722247, 5.528401, 3.530629], [2.221984, 4.65281, 5.705699], [5.160006, 8.046138, 3.504992], [3.653125, 7.27118, 5.787463], [5.144187, 2.992129, 3.492718], [5.241984, 9.730891, 5.781773], [6.649791, 5.493542, 3.491537], [5.18878, 4.715755, 5.804709], [8.05341, 8.055097, 3.530562], [6.573484, 7.122979, 5.789717], [1.214136, 5.902812, 19.813934], [6.880584, 8.243781, 17.528244], [3.981775, 4.938108, 19.81257], [2.273565, 4.644068, 17.486148], [0.860559, 8.848265, 19.770666], [6.44968, 11.222264, 17.525669], [3.43248, 7.820103, 19.80994], [1.802213, 7.523468, 17.487856], [6.161553, 6.647981, 19.767028], [4.533168, 6.489477, 17.487784], [3.081306, 10.782035, 19.762833], [-0.061444, 2.82708, 17.49206], [5.813397, 9.60613, 19.706309], [4.090939, 9.360679, 17.525787], [1.196469, 5.965752, 15.15079], [6.844857, 8.289335, 12.86573], [3.918182, 4.894253, 15.150834], [2.235428, 4.647443, 12.829044], [8.110795, 11.424103, 15.151771], [6.425794, 11.175598, 12.866543], [3.490329, 7.799571, 15.162939], [1.820159, 7.55198, 12.854079], [6.220616, 6.705109, 15.160185], [4.54944, 6.456412, 12.851719], [1.616607, 3.079717, 15.146256], [-0.069488, 2.830981, 12.86102], [5.806917, 9.607793, 15.186522], [4.124315, 9.362771, 12.864783], [1.166484, 6.010744, 10.491924], [6.843012, 8.346894, 8.220888], [3.9507, 4.889093, 10.489336], [2.233955, 4.644382, 8.31181], [8.101172, 11.425707, 10.514387], [4.978738, 3.469242, 8.23168], [3.506308, 7.768782, 10.528031], [1.877204, 7.604934, 8.239911], [6.238104, 6.729848, 10.527846], [4.604147, 6.430956, 8.214302], [1.586929, 3.035359, 10.489854], [7.180245, 5.396637, 8.234429], [5.769273, 9.611192, 10.527261], [4.060913, 9.32355, 8.214204]]}, "relaxed_by_dft_angstrom": {"symbols": ["Ti", "Ti", "Ti", "Ti", "Ti", "Ti", "Ti", "Ti", "Ti", "Al", "Ti", "Ti", "Ti", "Ti", "Ti", "Ti", "Ti", "Ti", "Ti", "Ti", "Ti", "Ti", "Ti", "Ti", "Ti", "Ti", "Ti", "Ti", "Ti", "Ti", "Ti", "Ti", "Ti", "Ti", "Ti", "Ti", "Ti", "Ti", "Ti", "Ti", "Ti", "Ti", "Ti", "Ti", "Ti", "Ti", "Ti", "Ti", "Ti", "Ti", "Ti", "Ti", "Ti", "Ti", "Ti", "Ti", "Ti", "Ti", "Ti", "Ti", "Ti", "Ti", "Ti", "Ti", "Ti", "Ti", "Ti", "Ti", "Ti", "Ti", "Ti", "Ti", "Ti", "Ti", "Ti", "Ti", "Ti", "Ti", "Ti", "Ti", "Ti", "Ti", "Ti", "Ti"], "cell": [[7.33775, 2.541871, 0.0], [1.46755, 7.625613, 0.0], [-0.807153, 4.109358, 27.962689]], "positions": [[-0.023923, 4.525152, 22.185565], [5.800498, 6.210676, 24.506473], [1.476396, 7.135002, 22.252668], [-0.015808, 6.183384, 24.470058], [2.848832, 9.577212, 22.183145], [1.419531, 8.764443, 24.50847], [2.775474, 4.558531, 22.249215], [2.86694, 11.314755, 24.505424], [4.35878, 6.970341, 22.248217], [2.871218, 6.221005, 24.512985], [5.805761, 9.611088, 22.305232], [4.283261, 8.741936, 24.469], [7.255451, 12.18991, 22.18509], [5.819049, 11.366332, 24.469753], [-0.091572, 4.520787, 26.842233], [8.068764, 9.731404, 1.16852], [1.436212, 7.054943, 26.827885], [0.748456, 2.12181, 1.152364], [2.880407, 9.642327, 26.854848], [2.228462, 4.648812, 1.189903], [4.348913, 12.188268, 26.822535], [3.682836, 7.210936, 1.166207], [4.312713, 7.056736, 26.814788], [3.686636, 2.113978, 1.146853], [5.809062, 9.610738, 26.800717], [5.170886, 4.655638, 1.152921], [7.30725, 12.126673, 26.854854], [6.608516, 7.183507, 1.150033], [2.196737, 8.026641, 3.494601], [8.02202, 9.734145, 5.806646], [2.222602, 2.91904, 3.529316], [0.795066, 2.053134, 5.806713], [3.719342, 5.524985, 3.527801], [2.219351, 4.654765, 5.707128], [5.15961, 8.041572, 3.510531], [3.652076, 7.271958, 5.785059], [5.147376, 2.991361, 3.494266], [5.242037, 9.730314, 5.78158], [6.651138, 5.4937, 3.501559], [5.18296, 4.718754, 5.80421], [8.052578, 8.057097, 3.529567], [6.573796, 7.126551, 5.787804], [1.205314, 5.910195, 19.814987], [6.881247, 8.248177, 17.52344], [3.977113, 4.929683, 19.812815], [2.2725, 4.648135, 17.490273], [0.85994, 8.857488, 19.769477], [6.447485, 11.220748, 17.52219], [3.439038, 7.821951, 19.809927], [1.80559, 7.523896, 17.492962], [6.163254, 6.644357, 19.76657], [4.532486, 6.486909, 17.491486], [3.06524, 10.783864, 19.765145], [-0.061494, 2.828182, 17.496372], [5.809393, 9.609101, 19.701271], [4.094159, 9.359894, 17.522584], [1.196846, 5.966201, 15.151496], [6.845625, 8.288614, 12.862971], [3.917396, 4.892359, 15.151149], [2.236514, 4.648198, 12.83052], [8.110475, 11.420736, 15.152937], [6.427322, 11.176425, 12.864473], [3.489431, 7.797806, 15.16312], [1.821665, 7.553368, 12.853719], [6.217925, 6.704369, 15.161071], [4.550015, 6.457791, 12.851848], [1.616213, 3.080054, 15.147862], [-0.070064, 2.832612, 12.862819], [5.806363, 9.606801, 15.181569], [4.125224, 9.363811, 12.86266], [1.168913, 6.010709, 10.491559], [6.844647, 8.348236, 8.21678], [3.950588, 4.887573, 10.49061], [2.234893, 4.645401, 8.310184], [8.101893, 11.426242, 10.510055], [4.980113, 3.472808, 8.229708], [3.506458, 7.768475, 10.525835], [1.875827, 7.609407, 8.235346], [6.237741, 6.729312, 10.525817], [4.602386, 6.431898, 8.213751], [1.587307, 3.036899, 10.491171], [7.181764, 5.396389, 8.236077], [5.771069, 9.61227, 10.525175], [4.061375, 9.326912, 8.212437]]}}], "run_times": ["r²SCAN lattice constants in the DFT code (2 atoms): 86 s on 16 vCPUs (Intel Xeon).", "r²SCAN equation of state in the DFT code (2 atoms): 23 s on 16 vCPUs (Intel Xeon).", "vibrations with the learned potential PET-MAD (96 atoms): 45 s on 16 vCPUs (AMD EPYC).", "search for sites, and vibrations, with the learned potential PET-MAD, 4 runs (84 to 112 atoms): 87 to 418 s each on 16 vCPUs (AMD EPYC, Intel Xeon).", "r²SCAN relaxation, 14 runs (84 to 112 atoms): 31 to 1,262 s each on 16 vCPUs (AMD EPYC, Intel Xeon).", "search for the boundary's structure with the learned potential PET-MAD, 3 runs (84 to 112 atoms): 113 to 236 s each on 16 vCPUs (AMD EPYC, Intel Xeon)."]}